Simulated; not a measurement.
{"material": "Co in Ru at 700 K", "family": "solutes at the grain boundaries of liners, plugs and other chip metals", "design": {"metal": "Ru", "solute": "Co", "kelvin": 700}, "subject": "A solute's segregation to high-angle grain boundaries of a metal", "method": "The DFT code: r²SCAN with PAW at 420 eV and Gaussian smearing of 0.2 eV, extrapolated to none, with spin where the host is Co, and a starting spin on solutes that may keep one. One solute lies in a crystal of 96 to 128 atoms, or at one of three high-angle boundaries in a periodic bicrystal of 80 to 112. The learned potential PET-OMat (or PET-MAD, for Ti, and for O and F in Co, Mo and W) picks up to four sites at each, and DFT relaxes them. The boundaries' widths, the harmonic vibrations and the thermal expansion come from such a potential. White and Coghlan's isotherm combines the sites. Each energy is corrected, from DFT's stress, for the strain that the cell would release if the grain could swell or the boundary widen. The boundary's stiffness is the potential's.", "check_against_measurements": {"summary": "No usable free energy of one solute was found measured in any of these metals, so the checks are on others. On fourteen pairs in Cu, Ni, Al, Pt and Nb, the change between two solutes was 0.28 eV off, against 0.46 for predicting no change, and on ten in Fe it was 0.55 against 0.35, mostly since P and S were 1.1 and 0.7 eV too strong, with nearly every large change in the right direction. The measured values were about 0.6 of ours, so the error grows with the strength. Four pairs in hcp metals were checked, which is too few for a verdict. Ca and Y in Mg (−0.37 and −0.25 eV) were near the −0.32 and −0.27 that we derived from single boundaries' profiles (Mouhib 2024, whose own value from the peak is about −0.16, and Robson 2016). Co and Cr in Zr were too strong by 1.2 and 0.5 eV, against tracer diffusion's −0.07 and 0 (Corvalán Moya 2007), and the cause is unchecked. In an as-grown Ru film, which needn't be at equilibrium, one impurity that segregates in our calculation wasn't enriched at the boundaries (Wang and co-workers). Nothing checks the deepest site or the added volume, and the clean boundaries' energies, which the reports print, failed a check against hot metals, by threefold in W and Mo.", "properties": {"free energy of segregation to the boundaries": {"bar": "unchecked", "least_change_taken_as_resolved": "0.7 eV"}}, "failed": {"a clean boundary's energy": "an error in a change of 0.60 in the logarithm, against a bar of 0.30 and 0.50 for predicting no change"}}, "limits": "Three ordered boundaries stand for a polycrystal's. The sites fill independently, so solutes neither attract nor repel one another, beyond their own images 5 to 10 Å away. Whether the solute would dissolve or precipitate isn't tested. A site is set aside if the boundary rebuilds around it and stays so without the solute. In the small cell one grain can slide about 1 Å towards a solute. Such sites are kept, and their number is rough. A solute with no preference comes out near −0.05 eV, since the sites that are counted can make several monolayers. The boundaries in Ti, hcp Co and Au include twins or other boundaries of low energy, since some that are more general rebuild in the potential. r²SCAN in the DFT code gives hcp Co a fault of −75 mJ/m², against a measured 27 (Korner 1983), and magnetises Pd, which is held nonmagnetic here. The causes are unchecked. A solute with spin starts from one state in each cell, and no lower one is sought. In test cells of non-magnetic metals, of which only Cu's had a grain boundary, other starts lowered none by more than 0.13 eV, except Co in Au (0.7 eV). At the twist boundaries of Ti and hcp Co, the k-mesh lacks some of the cell's symmetry along its long axis, which the DFT code may warn of. The effect wasn't measured.", "values": [{"property": "volume that one dissolved atom adds", "value": -2.318, "unit": "Å³"}, {"property": "free energy of segregation to the boundaries", "value": -0.303, "unit": "eV"}, {"property": "segregation energy at the deepest site that was calculated", "value": -0.58, "unit": "eV"}], "free_energy_of_segregation_eV_by_kelvin": {"400": -0.295, "500": -0.297, "600": -0.3, "700": -0.303, "800": -0.306, "900": -0.308}, "report": "Ru is hcp here, with a = 2.704 Å, c = 4.262 Å and a bulk modulus of 339 GPa.\nIn the grain, Co (in place of one Ru, 12 neighbours at 2.62–2.69 Å and the next at 3.78, +1.6 µB) changes the volume by -2.32 Å³, or -17% of one Ru atom's. The learned potential PET-OMat relaxed that cell, and r²SCAN relaxed it further.\nThe energy to move one Co from the grain to each site, without vibrations, so that a negative one attracts it. The learned potential PET-OMat picked and first relaxed these sites, and r²SCAN in the DFT code relaxed them further wherever its forces asked for that. A site's number names a place in that clean boundary, and is the same for every solute in this metal. Its count can take in other sites that are nearly alike.\n  Σ7(21-30) tilt, clean 1.90 J/m² at 0 K:\n    -0.58 eV, counted as 6.6 sites/nm² (in place of one Ru, 0.1 Å from site 1, 10 neighbours at 2.38–2.67 Å and the next at 3.57, +1.4 µB)\n    -0.30 eV, counted as 6.6 sites/nm² (in place of one Ru, 0.0 Å from site 2, 10 neighbours at 2.53–2.80 Å and the next at 3.68, +1.8 µB)\n    -0.23 eV, counted as 6.6 sites/nm² (in place of one Ru, 0.0 Å from site 7, 12 neighbours at 2.58–2.74 Å and the next at 3.72, +1.6 µB)\n  (11-22) twin, clean 0.77 J/m² at 0 K:\n    -0.16 eV, counted as 16.9 sites/nm² (in place of one Ru, 0.0 Å from site 1, with like sites only 2.50 Å apart, 11 neighbours at 2.48–2.76 Å and the next at 3.65, +1.7 µB)\n    -0.08 eV, counted as 16.9 sites/nm² (in place of one Ru, 0.0 Å from site 4, with like sites only 2.63 Å apart, 12 neighbours at 2.60–2.74 Å and the next at 3.73, +1.6 µB)\n    -0.03 eV, counted as 25.4 sites/nm² (in place of one Ru, 0.0 Å from site 4, with like sites only 2.63 Å apart, 12 neighbours at 2.61–2.71 Å and the next at 3.72, +1.7 µB)\n  Σ7(0001) twist, clean 1.19 J/m² at 0 K:\n    -0.31 eV, counted as 6.8 sites/nm² (in place of one Ru, with the grains slid, 10 neighbours at 2.40–2.75 Å and the next at 3.43, +1.7 µB)\n    -0.29 eV, counted as 2.3 sites/nm² (in place of one Ru, 0.1 Å from site 8, 10 neighbours at 2.42–2.75 Å and the next at 3.28, +1.8 µB)\n    -0.26 eV, counted as 2.3 sites/nm² (in place of one Ru, 0.0 Å from site 4, 11 neighbours at 2.58–2.77 Å and the next at 3.21, +1.9 µB)\nTo the three boundaries together, at 700 K and a quarter of a monolayer, the free energy of segregation is -0.30 eV. It would be -0.30 without the vibrations and thermal expansion, which are the learned potential's, on the structures that it relaxed.", "cells": [{"cell": "clean grain", "k_mesh": [5, 5, 5], "energy_eV": -565507.420461315, "stress_GPa": [[-0.1759, 0.0, -0.0], [0.0, -0.1759, -0.0], [-0.0, -0.0, -0.1115]], "total_site_moment_bohr_magnetons": 0.0, "start_made_by": "the ideal lattice", "start_angstrom": {"symbols": ["Ru", "Ru", "Ru", "Ru", "Ru", "Ru", "Ru", "Ru", "Ru", "Ru", "Ru", "Ru", "Ru", "Ru", "Ru", "Ru", "Ru", "Ru", "Ru", "Ru", "Ru", "Ru", "Ru", "Ru", "Ru", "Ru", "Ru", "Ru", "Ru", "Ru", "Ru", "Ru", "Ru", "Ru", "Ru", "Ru", "Ru", "Ru", "Ru", "Ru", "Ru", "Ru", "Ru", "Ru", "Ru", "Ru", "Ru", "Ru", "Ru", "Ru", "Ru", "Ru", "Ru", "Ru", "Ru", "Ru", "Ru", "Ru", "Ru", "Ru", "Ru", "Ru", "Ru", "Ru", "Ru", "Ru", "Ru", "Ru", "Ru", "Ru", "Ru", "Ru", "Ru", "Ru", "Ru", "Ru", "Ru", "Ru", "Ru", "Ru", "Ru", "Ru", "Ru", "Ru", "Ru", "Ru", "Ru", "Ru", "Ru", "Ru", "Ru", "Ru", "Ru", "Ru", "Ru", "Ru"], "cell": [[10.8148, 0.0, 0.0], [-5.4074, 9.365892, 0.0], [0.0, 0.0, 12.7848]], "positions": [[0.0, 0.0, 0.0], [0.0, 1.560982, 2.1308], [0.0, 0.0, 4.2616], [0.0, 1.560982, 6.3924], [0.0, 0.0, 8.5232], [0.0, 1.560982, 10.654], [-1.35185, 2.341473, 0.0], [-1.35185, 3.902455, 2.1308], [-1.35185, 2.341473, 4.2616], [-1.35185, 3.902455, 6.3924], [-1.35185, 2.341473, 8.5232], [-1.35185, 3.902455, 10.654], [-2.7037, 4.682946, 0.0], [-2.7037, 6.243928, 2.1308], [-2.7037, 4.682946, 4.2616], [-2.7037, 6.243928, 6.3924], [-2.7037, 4.682946, 8.5232], [-2.7037, 6.243928, 10.654], [-4.05555, 7.024419, 0.0], [-4.05555, 8.585401, 2.1308], [-4.05555, 7.024419, 4.2616], [-4.05555, 8.585401, 6.3924], [-4.05555, 7.024419, 8.5232], [-4.05555, 8.585401, 10.654], [2.7037, 0.0, 0.0], [2.7037, 1.560982, 2.1308], [2.7037, 0.0, 4.2616], [2.7037, 1.560982, 6.3924], [2.7037, 0.0, 8.5232], [2.7037, 1.560982, 10.654], [1.35185, 2.341473, 0.0], [1.35185, 3.902455, 2.1308], [1.35185, 2.341473, 4.2616], [1.35185, 3.902455, 6.3924], [1.35185, 2.341473, 8.5232], [1.35185, 3.902455, 10.654], [0.0, 4.682946, 0.0], [0.0, 6.243928, 2.1308], [0.0, 4.682946, 4.2616], [0.0, 6.243928, 6.3924], [0.0, 4.682946, 8.5232], [0.0, 6.243928, 10.654], [-1.35185, 7.024419, 0.0], [-1.35185, 8.585401, 2.1308], [-1.35185, 7.024419, 4.2616], [-1.35185, 8.585401, 6.3924], [-1.35185, 7.024419, 8.5232], [-1.35185, 8.585401, 10.654], [5.4074, 0.0, 0.0], [5.4074, 1.560982, 2.1308], [5.4074, 0.0, 4.2616], [5.4074, 1.560982, 6.3924], [5.4074, 0.0, 8.5232], [5.4074, 1.560982, 10.654], [4.05555, 2.341473, 0.0], [4.05555, 3.902455, 2.1308], [4.05555, 2.341473, 4.2616], [4.05555, 3.902455, 6.3924], [4.05555, 2.341473, 8.5232], [4.05555, 3.902455, 10.654], [2.7037, 4.682946, 0.0], [2.7037, 6.243928, 2.1308], [2.7037, 4.682946, 4.2616], [2.7037, 6.243928, 6.3924], [2.7037, 4.682946, 8.5232], [2.7037, 6.243928, 10.654], [1.35185, 7.024419, 0.0], [1.35185, 8.585401, 2.1308], [1.35185, 7.024419, 4.2616], [1.35185, 8.585401, 6.3924], [1.35185, 7.024419, 8.5232], [1.35185, 8.585401, 10.654], [8.1111, 0.0, 0.0], [8.1111, 1.560982, 2.1308], [8.1111, 0.0, 4.2616], [8.1111, 1.560982, 6.3924], [8.1111, 0.0, 8.5232], [8.1111, 1.560982, 10.654], [6.75925, 2.341473, 0.0], [6.75925, 3.902455, 2.1308], [6.75925, 2.341473, 4.2616], [6.75925, 3.902455, 6.3924], [6.75925, 2.341473, 8.5232], [6.75925, 3.902455, 10.654], [5.4074, 4.682946, 0.0], [5.4074, 6.243928, 2.1308], [5.4074, 4.682946, 4.2616], [5.4074, 6.243928, 6.3924], [5.4074, 4.682946, 8.5232], [5.4074, 6.243928, 10.654], [4.05555, 7.024419, 0.0], [4.05555, 8.585401, 2.1308], [4.05555, 7.024419, 4.2616], [4.05555, 8.585401, 6.3924], [4.05555, 7.024419, 8.5232], [4.05555, 8.585401, 10.654]]}, "relaxed_by_dft_angstrom": {"symbols": ["Ru", "Ru", "Ru", "Ru", "Ru", "Ru", "Ru", "Ru", "Ru", "Ru", "Ru", "Ru", "Ru", "Ru", "Ru", "Ru", "Ru", "Ru", "Ru", "Ru", "Ru", "Ru", "Ru", "Ru", "Ru", "Ru", "Ru", "Ru", "Ru", "Ru", "Ru", "Ru", "Ru", "Ru", "Ru", "Ru", "Ru", "Ru", "Ru", "Ru", "Ru", "Ru", "Ru", "Ru", "Ru", "Ru", "Ru", "Ru", "Ru", "Ru", "Ru", "Ru", "Ru", "Ru", "Ru", "Ru", "Ru", "Ru", "Ru", "Ru", "Ru", "Ru", "Ru", "Ru", "Ru", "Ru", "Ru", "Ru", "Ru", "Ru", "Ru", "Ru", "Ru", "Ru", "Ru", "Ru", "Ru", "Ru", "Ru", "Ru", "Ru", "Ru", "Ru", "Ru", "Ru", "Ru", "Ru", "Ru", "Ru", "Ru", "Ru", "Ru", "Ru", "Ru", "Ru", "Ru"], "cell": [[10.8148, 0.0, 0.0], [-5.4074, 9.365892, 0.0], [0.0, 0.0, 12.7848]], "positions": [[-0.0, -0.0, -0.0], [0.0, 1.560982, 2.1308], [-0.0, -0.0, 4.2616], [0.0, 1.560982, 6.3924], [-0.0, -0.0, 8.5232], [0.0, 1.560982, 10.654], [-1.35185, 2.341473, -0.0], [-1.35185, 3.902455, 2.1308], [-1.35185, 2.341473, 4.2616], [-1.35185, 3.902455, 6.3924], [-1.35185, 2.341473, 8.5232], [-1.35185, 3.902455, 10.654], [-2.7037, 4.682946, -0.0], [-2.7037, 6.243928, 2.1308], [-2.7037, 4.682946, 4.2616], [-2.7037, 6.243928, 6.3924], [-2.7037, 4.682946, 8.5232], [-2.7037, 6.243928, 10.654], [-4.05555, 7.024419, -0.0], [-4.05555, 8.585401, 2.1308], [-4.05555, 7.024419, 4.2616], [-4.05555, 8.585401, 6.3924], [-4.05555, 7.024419, 8.5232], [-4.05555, 8.585401, 10.654], [2.7037, -0.0, -0.0], [2.7037, 1.560982, 2.1308], [2.7037, -0.0, 4.2616], [2.7037, 1.560982, 6.3924], [2.7037, -0.0, 8.5232], [2.7037, 1.560982, 10.654], [1.35185, 2.341473, -0.0], [1.35185, 3.902455, 2.1308], [1.35185, 2.341473, 4.2616], [1.35185, 3.902455, 6.3924], [1.35185, 2.341473, 8.5232], [1.35185, 3.902455, 10.654], [-0.0, 4.682946, -0.0], [0.0, 6.243928, 2.1308], [-0.0, 4.682946, 4.2616], [0.0, 6.243928, 6.3924], [-0.0, 4.682946, 8.5232], [0.0, 6.243928, 10.654], [-1.35185, 7.024419, -0.0], [-1.35185, 8.585401, 2.1308], [-1.35185, 7.024419, 4.2616], [-1.35185, 8.585401, 6.3924], [-1.35185, 7.024419, 8.5232], [-1.35185, 8.585401, 10.654], [5.4074, -0.0, -0.0], [5.4074, 1.560982, 2.1308], [5.4074, -0.0, 4.2616], [5.4074, 1.560982, 6.3924], [5.4074, -0.0, 8.5232], [5.4074, 1.560982, 10.654], [4.05555, 2.341473, -0.0], [4.05555, 3.902455, 2.1308], [4.05555, 2.341473, 4.2616], [4.05555, 3.902455, 6.3924], [4.05555, 2.341473, 8.5232], [4.05555, 3.902455, 10.654], [2.7037, 4.682946, -0.0], [2.7037, 6.243928, 2.1308], [2.7037, 4.682946, 4.2616], [2.7037, 6.243928, 6.3924], [2.7037, 4.682946, 8.5232], [2.7037, 6.243928, 10.654], [1.35185, 7.024419, -0.0], [1.35185, 8.585401, 2.1308], [1.35185, 7.024419, 4.2616], [1.35185, 8.585401, 6.3924], [1.35185, 7.024419, 8.5232], [1.35185, 8.585401, 10.654], [8.1111, -0.0, -0.0], [8.1111, 1.560982, 2.1308], [8.1111, -0.0, 4.2616], [8.1111, 1.560982, 6.3924], [8.1111, -0.0, 8.5232], [8.1111, 1.560982, 10.654], [6.75925, 2.341473, -0.0], [6.75925, 3.902455, 2.1308], [6.75925, 2.341473, 4.2616], [6.75925, 3.902455, 6.3924], [6.75925, 2.341473, 8.5232], [6.75925, 3.902455, 10.654], [5.4074, 4.682946, -0.0], [5.4074, 6.243928, 2.1308], [5.4074, 4.682946, 4.2616], [5.4074, 6.243928, 6.3924], [5.4074, 4.682946, 8.5232], [5.4074, 6.243928, 10.654], [4.05555, 7.024419, -0.0], [4.05555, 8.585401, 2.1308], [4.05555, 7.024419, 4.2616], [4.05555, 8.585401, 6.3924], [4.05555, 7.024419, 8.5232], [4.05555, 8.585401, 10.654]]}}, {"cell": "grain with one Co", "site": "in place of one Ru, 12 neighbours at 2.62–2.69 Å and the next at 3.78, +1.6 µB", "energy_from_the_grain_eV": 0.0, "dft_version": "0.2.0", "k_mesh": [5, 5, 5], "energy_eV": -564747.632047107, "stress_GPa": [[0.4174, -0.0, -0.0], [-0.0, 0.4174, -0.0], [-0.0, -0.0, 0.522]], "total_site_moment_bohr_magnetons": 1.69, "start_made_by": "relaxation in the learned potential PET-OMat", "start_angstrom": {"symbols": ["Co", "Ru", "Ru", "Ru", "Ru", "Ru", "Ru", "Ru", "Ru", "Ru", "Ru", "Ru", "Ru", "Ru", "Ru", "Ru", "Ru", "Ru", "Ru", "Ru", "Ru", "Ru", "Ru", "Ru", "Ru", "Ru", "Ru", "Ru", "Ru", "Ru", "Ru", "Ru", "Ru", "Ru", "Ru", "Ru", "Ru", "Ru", "Ru", "Ru", "Ru", "Ru", "Ru", "Ru", "Ru", "Ru", "Ru", "Ru", "Ru", "Ru", "Ru", "Ru", "Ru", "Ru", "Ru", "Ru", "Ru", "Ru", "Ru", "Ru", "Ru", "Ru", "Ru", "Ru", "Ru", "Ru", "Ru", "Ru", "Ru", "Ru", "Ru", "Ru", "Ru", "Ru", "Ru", "Ru", "Ru", "Ru", "Ru", "Ru", "Ru", "Ru", "Ru", "Ru", "Ru", "Ru", "Ru", "Ru", "Ru", "Ru", "Ru", "Ru", "Ru", "Ru", "Ru", "Ru"], "cell": [[10.8148, 0.0, 0.0], [-5.4074, 9.365892, 0.0], [0.0, 0.0, 12.7848]], "positions": [[0.000944, 0.003896, 0.004883], [0.000944, 1.545361, 2.123058], [0.000944, 0.003896, 4.264775], [0.000944, 1.564797, 6.397283], [0.000944, 0.003896, 8.529791], [0.000944, 1.545361, 10.671508], [-1.344382, 2.332692, 0.004883], [-1.350772, 3.906862, 2.13353], [-1.347676, 2.343918, 4.261266], [-1.350575, 3.905361, 6.397283], [-1.347676, 2.343918, 8.5333], [-1.350772, 3.906862, 10.661037], [-2.703307, 4.686525, 0.004883], [-2.702247, 6.247685, 2.13353], [-2.702666, 4.686895, 4.266058], [-2.703448, 6.248606, 6.397283], [-2.702666, 4.686895, 8.528508], [-2.702247, 6.247685, 10.661037], [-4.062323, 7.040304, 0.004883], [-4.071508, 8.599056, 2.123058], [-4.054248, 7.031839, 4.261266], [-4.054677, 8.589338, 6.397283], [-4.054248, 7.031839, 8.5333], [-4.071508, 8.599056, 10.671508], [2.690403, 0.004585, 0.004883], [2.703535, 1.564238, 2.131627], [2.701772, 0.001825, 4.261266], [2.702839, 1.563836, 6.397283], [2.701772, 0.001825, 8.5333], [2.703535, 1.564238, 10.662939], [1.34627, 2.332692, 0.004883], [1.352661, 3.906862, 2.13353], [1.349564, 2.343918, 4.261266], [1.352463, 3.905361, 6.397283], [1.349564, 2.343918, 8.5333], [1.352661, 3.906862, 10.661037], [0.000944, 4.689287, 0.004883], [0.000944, 6.247824, 2.135921], [0.000944, 4.685959, 4.2645], [0.000944, 6.247824, 6.397283], [0.000944, 4.685959, 8.530066], [0.000944, 6.247824, 10.658646], [-1.348789, 7.027093, 0.004883], [-1.35053, 8.588926, 2.13353], [-1.351671, 7.028757, 4.2645], [-1.351929, 8.589506, 6.397283], [-1.351671, 7.028757, 8.530066], [-1.35053, 8.588926, 10.661037], [5.408344, 0.004532, 0.004883], [5.408344, 1.564898, 2.136057], [5.408344, 0.003792, 4.266058], [5.408344, 1.564233, 6.397283], [5.408344, 0.003792, 8.528508], [5.408344, 1.564898, 10.658509], [4.056682, 2.345478, 0.004883], [4.056511, 3.906342, 2.136057], [4.055333, 2.344699, 4.265665], [4.055935, 3.906674, 6.397283], [4.055333, 2.344699, 8.528901], [4.056511, 3.906342, 10.658509], [2.705195, 4.686525, 0.004883], [2.704135, 6.247685, 2.13353], [2.704554, 4.686895, 4.266058], [2.705336, 6.248606, 6.397283], [2.704554, 4.686895, 8.528508], [2.704135, 6.247685, 10.661037], [1.350677, 7.027093, 0.004883], [1.352418, 8.588926, 2.13353], [1.353559, 7.028757, 4.2645], [1.353817, 8.589506, 6.397283], [1.353559, 7.028757, 8.530066], [1.352418, 8.588926, 10.661037], [8.126285, 0.004585, 0.004883], [8.113153, 1.564238, 2.131627], [8.114916, 0.001825, 4.261266], [8.113849, 1.563836, 6.397283], [8.114916, 0.001825, 8.5333], [8.113153, 1.564238, 10.662939], [6.760007, 2.345478, 0.004883], [6.760177, 3.906342, 2.136057], [6.761355, 2.344699, 4.265665], [6.760753, 3.906674, 6.397283], [6.761355, 2.344699, 8.528901], [6.760177, 3.906342, 10.658509], [5.408344, 4.686626, 0.004883], [5.408344, 6.249105, 2.131627], [5.408344, 4.688183, 4.265665], [5.408344, 6.249908, 6.397283], [5.408344, 4.688183, 8.528901], [5.408344, 6.249105, 10.662939], [4.064211, 7.040304, 0.004883], [4.073396, 8.599056, 2.123058], [4.056136, 7.031839, 4.261266], [4.056565, 8.589338, 6.397283], [4.056136, 7.031839, 8.5333], [4.073396, 8.599056, 10.671508]]}, "relaxed_by_dft_angstrom": {"symbols": ["Co", "Ru", "Ru", "Ru", "Ru", "Ru", "Ru", "Ru", "Ru", "Ru", "Ru", "Ru", "Ru", "Ru", "Ru", "Ru", "Ru", "Ru", "Ru", "Ru", "Ru", "Ru", "Ru", "Ru", "Ru", "Ru", "Ru", "Ru", "Ru", "Ru", "Ru", "Ru", "Ru", "Ru", "Ru", "Ru", "Ru", "Ru", "Ru", "Ru", "Ru", "Ru", "Ru", "Ru", "Ru", "Ru", "Ru", "Ru", "Ru", "Ru", "Ru", "Ru", "Ru", "Ru", "Ru", "Ru", "Ru", "Ru", "Ru", "Ru", "Ru", "Ru", "Ru", "Ru", "Ru", "Ru", "Ru", "Ru", "Ru", "Ru", "Ru", "Ru", "Ru", "Ru", "Ru", "Ru", "Ru", "Ru", "Ru", "Ru", "Ru", "Ru", "Ru", "Ru", "Ru", "Ru", "Ru", "Ru", "Ru", "Ru", "Ru", "Ru", "Ru", "Ru", "Ru", "Ru"], "cell": [[10.8148, 0.0, 0.0], [-5.4074, 9.365892, 0.0], [0.0, 0.0, 12.7848]], "positions": [[0.000944, 0.003896, 0.004883], [0.000944, 1.54739, 2.127479], [0.000944, 0.003896, 4.26507], [0.000944, 1.563883, 6.397283], [0.000944, 0.003896, 8.529496], [0.000944, 1.54739, 10.667087], [-1.347176, 2.335633, 0.004883], [-1.351416, 3.907519, 2.13351], [-1.347583, 2.344364, 4.261897], [-1.35114, 3.904582, 6.397283], [-1.347583, 2.344364, 8.532669], [-1.351416, 3.907519, 10.661056], [-2.704211, 4.686002, 0.004883], [-2.702, 6.246799, 2.13351], [-2.702808, 4.686812, 4.266295], [-2.704405, 6.248506, 6.397283], [-2.702808, 4.686812, 8.528271], [-2.702, 6.246799, 10.661056], [-4.061173, 7.036414, 0.004883], [-4.069751, 8.598042, 2.127479], [-4.053815, 7.031696, 4.261897], [-4.055468, 8.589795, 6.397283], [-4.053815, 7.031696, 8.532669], [-4.069751, 8.598042, 10.667087], [2.694347, 0.005534, 0.004883], [2.704669, 1.564893, 2.132322], [2.702112, 0.001521, 4.261897], [2.703178, 1.564032, 6.397283], [2.702112, 0.001521, 8.532669], [2.704669, 1.564893, 10.662245], [1.349064, 2.335633, 0.004883], [1.353304, 3.907519, 2.13351], [1.349471, 2.344364, 4.261897], [1.353028, 3.904582, 6.397283], [1.349471, 2.344364, 8.532669], [1.353304, 3.907519, 10.661056], [0.000944, 4.689647, 0.004883], [0.000944, 6.247824, 2.137481], [0.000944, 4.686034, 4.265822], [0.000944, 6.247824, 6.397283], [0.000944, 4.686034, 8.528744], [0.000944, 6.247824, 10.657085], [-1.348477, 7.026913, 0.004883], [-1.34964, 8.589156, 2.13351], [-1.351606, 7.028719, 4.265822], [-1.352321, 8.590385, 6.397283], [-1.351606, 7.028719, 8.528744], [-1.34964, 8.589156, 10.661056], [5.408344, 0.005577, 0.004883], [5.408344, 1.564977, 2.137667], [5.408344, 0.003957, 4.266295], [5.408344, 1.564706, 6.397283], [5.408344, 0.003957, 8.528271], [5.408344, 1.564977, 10.6569], [4.056913, 2.345612, 0.004883], [4.056579, 3.906302, 2.137667], [4.054891, 2.344444, 4.265702], [4.056345, 3.906438, 6.397283], [4.054891, 2.344444, 8.528865], [4.056579, 3.906302, 10.6569], [2.706099, 4.686002, 0.004883], [2.703888, 6.246799, 2.13351], [2.704696, 4.686812, 4.266295], [2.706293, 6.248506, 6.397283], [2.704696, 4.686812, 8.528271], [2.703888, 6.246799, 10.661056], [1.350365, 7.026913, 0.004883], [1.351528, 8.589156, 2.13351], [1.353494, 7.028719, 4.265822], [1.354209, 8.590385, 6.397283], [1.353494, 7.028719, 8.528744], [1.351528, 8.589156, 10.661056], [8.122341, 0.005534, 0.004883], [8.112019, 1.564893, 2.132322], [8.114576, 0.001521, 4.261897], [8.11351, 1.564032, 6.397283], [8.114576, 0.001521, 8.532669], [8.112019, 1.564893, 10.662245], [6.759775, 2.345612, 0.004883], [6.760109, 3.906302, 2.137667], [6.761797, 2.344444, 4.265702], [6.760344, 3.906438, 6.397283], [6.761797, 2.344444, 8.528865], [6.760109, 3.906302, 10.6569], [5.408344, 4.686358, 0.004883], [5.408344, 6.247795, 2.132322], [5.408344, 4.688693, 4.265702], [5.408344, 6.249517, 6.397283], [5.408344, 4.688693, 8.528865], [5.408344, 6.247795, 10.662245], [4.063061, 7.036414, 0.004883], [4.071639, 8.598042, 2.127479], [4.055703, 7.031696, 4.261897], [4.057356, 8.589795, 6.397283], [4.055703, 7.031696, 8.532669], [4.071639, 8.598042, 10.667087]]}}, {"cell": "clean Σ7(21-30) tilt boundary", "k_mesh": [4, 5, 2], "energy_eV": -518367.3519199305, "stress_GPa": [[-1.9468, 0.0, -0.1943], [0.0, -1.3993, 0.0], [-0.1943, 0.0, 0.2941]], "total_site_moment_bohr_magnetons": 0.0, "start_made_by": "relaxation in the learned potential PET-OMat", "start_angstrom": {"symbols": ["Ru", "Ru", "Ru", "Ru", "Ru", "Ru", "Ru", "Ru", "Ru", "Ru", "Ru", "Ru", "Ru", "Ru", "Ru", "Ru", "Ru", "Ru", "Ru", "Ru", "Ru", "Ru", "Ru", "Ru", "Ru", "Ru", "Ru", "Ru", "Ru", "Ru", "Ru", "Ru", "Ru", "Ru", "Ru", "Ru", "Ru", "Ru", "Ru", "Ru", "Ru", "Ru", "Ru", "Ru", "Ru", "Ru", "Ru", "Ru", "Ru", "Ru", "Ru", "Ru", "Ru", "Ru", "Ru", "Ru", "Ru", "Ru", "Ru", "Ru", "Ru", "Ru", "Ru", "Ru", "Ru", "Ru", "Ru", "Ru", "Ru", "Ru", "Ru", "Ru", "Ru", "Ru", "Ru", "Ru", "Ru", "Ru", "Ru", "Ru", "Ru", "Ru", "Ru", "Ru", "Ru", "Ru", "Ru", "Ru"], "cell": [[8.5232, 0.0, 0.0], [0.0, 7.153318, 0.0], [1.70464, 0.0, 19.963102]], "positions": [[2.776011, 2.467743, 15.39918], [4.81435, 0.773659, 15.719902], [2.808859, 4.809463, 16.422258], [4.910156, 3.308868, 16.615351], [2.728512, 0.270566, 17.133561], [4.891483, 5.930057, 17.470215], [2.756211, 2.788362, 18.078582], [4.881137, 1.284975, 18.338855], [2.767071, 5.379304, 18.95498], [4.892705, 3.832356, 19.229319], [2.755168, 0.773532, 19.828741], [3.191268, 6.391709, 0.158224], [1.053731, 3.332886, 0.757645], [3.179365, 1.785938, 1.031984], [1.065299, 5.880266, 1.648109], [3.190225, 4.376879, 1.908382], [1.054953, 1.235184, 2.516749], [3.217925, 6.894676, 2.853404], [1.03628, 3.856374, 3.371614], [3.137577, 2.355778, 3.564706], [1.132086, 6.391582, 4.267062], [3.170425, 4.697498, 4.587784], [1.891945, 6.044402, 14.569336], [4.115206, 4.350318, 14.248614], [1.859097, 1.232805, 13.546257], [4.0194, 6.885527, 13.353165], [1.939445, 3.847225, 12.834955], [4.038073, 2.353398, 12.4983], [1.911745, 6.365021, 11.889934], [4.048419, 4.861634, 11.62966], [1.900885, 1.802645, 11.013536], [4.036851, 0.255697, 10.739197], [1.912788, 4.350191, 10.139775], [4.033648, 2.81505, 9.847189], [1.909585, 6.909545, 9.247768], [4.045551, 5.362597, 8.973429], [1.898017, 2.303607, 8.357304], [4.034691, 0.800221, 8.097031], [1.908363, 4.811843, 7.488664], [4.006992, 3.318017, 7.15201], [1.927036, 0.279715, 6.6338], [4.087339, 5.932437, 6.440707], [1.83123, 2.814923, 5.738351], [4.054491, 1.120839, 5.417629], [7.037611, 2.467743, 15.39918], [9.07595, 0.773659, 15.719902], [7.070459, 4.809463, 16.422258], [9.171756, 3.308868, 16.615351], [6.990112, 0.270566, 17.133561], [9.153083, 5.930057, 17.470215], [7.017811, 2.788362, 18.078582], [9.142737, 1.284975, 18.338855], [7.028671, 5.379304, 18.95498], [9.154305, 3.832356, 19.229319], [7.016768, 0.773532, 19.828741], [7.452868, 6.391709, 0.158224], [5.315331, 3.332886, 0.757645], [7.440965, 1.785938, 1.031984], [5.326899, 5.880266, 1.648109], [7.451825, 4.376879, 1.908382], [5.316553, 1.235184, 2.516749], [7.479525, 6.894676, 2.853404], [5.29788, 3.856374, 3.371614], [7.399177, 2.355778, 3.564706], [5.393686, 6.391582, 4.267062], [7.432025, 4.697498, 4.587784], [6.153545, 6.044402, 14.569336], [8.376806, 4.350318, 14.248614], [6.120697, 1.232805, 13.546257], [8.281, 6.885527, 13.353165], [6.201045, 3.847225, 12.834955], [8.299673, 2.353398, 12.4983], [6.173345, 6.365021, 11.889934], [8.310019, 4.861634, 11.62966], [6.162485, 1.802645, 11.013536], [8.298451, 0.255697, 10.739197], [6.174388, 4.350191, 10.139775], [8.295248, 2.81505, 9.847189], [6.171185, 6.909545, 9.247768], [8.307151, 5.362597, 8.973429], [6.159617, 2.303607, 8.357304], [8.296291, 0.800221, 8.097031], [6.169963, 4.811843, 7.488664], [8.268592, 3.318017, 7.15201], [6.188636, 0.279715, 6.6338], [8.348939, 5.932437, 6.440707], [6.09283, 2.814923, 5.738351], [8.316091, 1.120839, 5.417629]]}, "relaxed_by_dft_angstrom": {"symbols": ["Ru", "Ru", "Ru", "Ru", "Ru", "Ru", "Ru", "Ru", "Ru", "Ru", "Ru", "Ru", "Ru", "Ru", "Ru", "Ru", "Ru", "Ru", "Ru", "Ru", "Ru", "Ru", "Ru", "Ru", "Ru", "Ru", "Ru", "Ru", "Ru", "Ru", "Ru", "Ru", "Ru", "Ru", "Ru", "Ru", "Ru", "Ru", "Ru", "Ru", "Ru", "Ru", "Ru", "Ru", "Ru", "Ru", "Ru", "Ru", "Ru", "Ru", "Ru", "Ru", "Ru", "Ru", "Ru", "Ru", "Ru", "Ru", "Ru", "Ru", "Ru", "Ru", "Ru", "Ru", "Ru", "Ru", "Ru", "Ru", "Ru", "Ru", "Ru", "Ru", "Ru", "Ru", "Ru", "Ru", "Ru", "Ru", "Ru", "Ru", "Ru", "Ru", "Ru", "Ru", "Ru", "Ru", "Ru", "Ru"], "cell": [[8.5232, 0.0, 0.0], [0.0, 7.153318, 0.0], [1.70464, 0.0, 19.963102]], "positions": [[2.792939, 2.470579, 15.385663], [4.820038, 0.774963, 15.722525], [2.79721, 4.809615, 16.422747], [4.915034, 3.316141, 16.624051], [2.727698, 0.266132, 17.116726], [4.895806, 5.927528, 17.459346], [2.752251, 2.7919, 18.072593], [4.882865, 1.288611, 18.333454], [2.772863, 5.387952, 18.953972], [4.893718, 3.840813, 19.221853], [2.755332, 0.76991, 19.826138], [3.191104, 6.395331, 0.160826], [1.052719, 3.324428, 0.765111], [3.173573, 1.777289, 1.032992], [1.063571, 5.87663, 1.65351], [3.194185, 4.373341, 1.914371], [1.05063, 1.237713, 2.527618], [3.218738, 6.89911, 2.870238], [1.031402, 3.849101, 3.362913], [3.149226, 2.355627, 3.564217], [1.126398, 6.390279, 4.264439], [3.153497, 4.694662, 4.601301], [1.875017, 6.047238, 14.582852], [4.109518, 4.351622, 14.24599], [1.870746, 1.232956, 13.545768], [4.014522, 6.8928, 13.344464], [1.940258, 3.842791, 12.851789], [4.03375, 2.350869, 12.509169], [1.915705, 6.368559, 11.895922], [4.046691, 4.86527, 11.635061], [1.895093, 1.811293, 11.014543], [4.035839, 0.264154, 10.746662], [1.912624, 4.346569, 10.142377], [4.033812, 2.818672, 9.844587], [1.910598, 6.901087, 9.240302], [4.051343, 5.353948, 8.972421], [1.899745, 2.299971, 8.351903], [4.030731, 0.796682, 8.091042], [1.912686, 4.814372, 7.477795], [4.006178, 3.322451, 7.135175], [1.931914, 0.272442, 6.6425], [4.07569, 5.932286, 6.441196], [1.836918, 2.81362, 5.740974], [4.071419, 1.118003, 5.404112], [7.054539, 2.470579, 15.385663], [9.081638, 0.774963, 15.722525], [7.05881, 4.809615, 16.422747], [9.176634, 3.316141, 16.624051], [6.989298, 0.266132, 17.116726], [9.157406, 5.927528, 17.459346], [7.013851, 2.7919, 18.072593], [9.144465, 1.288611, 18.333454], [7.034463, 5.387952, 18.953972], [9.155318, 3.840813, 19.221853], [7.016932, 0.76991, 19.826138], [7.452704, 6.395331, 0.160826], [5.314319, 3.324428, 0.765111], [7.435173, 1.777289, 1.032992], [5.325171, 5.87663, 1.65351], [7.455785, 4.373341, 1.914371], [5.31223, 1.237713, 2.527618], [7.480338, 6.89911, 2.870238], [5.293002, 3.849101, 3.362913], [7.410826, 2.355627, 3.564217], [5.387998, 6.390279, 4.264439], [7.415097, 4.694662, 4.601301], [6.136617, 6.047238, 14.582852], [8.371118, 4.351622, 14.24599], [6.132346, 1.232956, 13.545768], [8.276122, 6.8928, 13.344464], [6.201858, 3.842791, 12.851789], [8.29535, 2.350869, 12.509169], [6.177305, 6.368559, 11.895922], [8.308291, 4.86527, 11.635061], [6.156693, 1.811293, 11.014543], [8.297439, 0.264154, 10.746662], [6.174224, 4.346569, 10.142377], [8.295412, 2.818672, 9.844587], [6.172198, 6.901087, 9.240302], [8.312943, 5.353948, 8.972421], [6.161345, 2.299971, 8.351903], [8.292331, 0.796682, 8.091042], [6.174286, 4.814372, 7.477795], [8.267778, 3.322451, 7.135175], [6.193514, 0.272442, 6.6425], [8.33729, 5.932286, 6.441196], [6.098518, 2.81362, 5.740974], [8.333019, 1.118003, 5.404112]]}}, {"cell": "Σ7(21-30) tilt boundary with one Co", "site": "in place of one Ru, 0.1 Å from site 1, 10 neighbours at 2.38–2.67 Å and the next at 3.57, +1.4 µB", "energy_from_the_grain_eV": -0.58, "dft_version": "0.2.0", "k_mesh": [4, 5, 2], "energy_eV": -517608.1351208342, "stress_GPa": [[-1.1305, -0.0691, -0.0831], [-0.0691, -0.4428, -0.1169], [-0.0831, -0.1169, 1.4744]], "total_site_moment_bohr_magnetons": 1.21, "start_made_by": "relaxation in the learned potential PET-OMat", "start_angstrom": {"symbols": ["Ru", "Ru", "Co", "Ru", "Ru", "Ru", "Ru", "Ru", "Ru", "Ru", "Ru", "Ru", "Ru", "Ru", "Ru", "Ru", "Ru", "Ru", "Ru", "Ru", "Ru", "Ru", "Ru", "Ru", "Ru", "Ru", "Ru", "Ru", "Ru", "Ru", "Ru", "Ru", "Ru", "Ru", "Ru", "Ru", "Ru", "Ru", "Ru", "Ru", "Ru", "Ru", "Ru", "Ru", "Ru", "Ru", "Ru", "Ru", "Ru", "Ru", "Ru", "Ru", "Ru", "Ru", "Ru", "Ru", "Ru", "Ru", "Ru", "Ru", "Ru", "Ru", "Ru", "Ru", "Ru", "Ru", "Ru", "Ru", "Ru", "Ru", "Ru", "Ru", "Ru", "Ru", "Ru", "Ru", "Ru", "Ru", "Ru", "Ru", "Ru", "Ru", "Ru", "Ru", "Ru", "Ru", "Ru", "Ru"], "cell": [[8.5232, 0.0, 0.0], [0.0, 7.153318, 0.0], [1.70464, 0.0, 19.963102]], "positions": [[2.774685, 2.545767, 15.387462], [4.810087, 0.805373, 15.714819], [2.803796, 4.79825, 16.483243], [4.894003, 3.349427, 16.621092], [2.723631, 0.255396, 17.092333], [4.880203, 5.924234, 17.406408], [2.752743, 2.798832, 18.053208], [4.876771, 1.292692, 18.323692], [2.76955, 5.392048, 18.925199], [4.888373, 3.846698, 19.210416], [2.752656, 0.779015, 19.813051], [3.186569, 6.400574, 0.144613], [1.050982, 3.329223, 0.754231], [3.173192, 1.784123, 1.02399], [1.062784, 5.876869, 1.635749], [3.193199, 4.375734, 1.906308], [1.051049, 1.241694, 2.514441], [3.216319, 6.901722, 2.85736], [1.032192, 3.853658, 3.357173], [3.148427, 2.356185, 3.565186], [1.126502, 6.399611, 4.261338], [3.155018, 4.70024, 4.598887], [1.882591, 6.0283, 14.667871], [4.095393, 4.37249, 14.299217], [1.892762, 1.213472, 13.580656], [4.011688, 6.886042, 13.368513], [1.943908, 3.835487, 12.883858], [4.037773, 2.352456, 12.537509], [1.918274, 6.357382, 11.926369], [4.048309, 4.858075, 11.660498], [1.897262, 1.807847, 11.043206], [4.036393, 0.261307, 10.76994], [1.915001, 4.342663, 10.160726], [4.034697, 2.814984, 9.863787], [1.912557, 6.898092, 9.261114], [4.052359, 5.35254, 8.990123], [1.90152, 2.295706, 8.367556], [4.031033, 0.793462, 8.106229], [1.914297, 4.813775, 7.49669], [4.007785, 3.319817, 7.152403], [1.930645, 0.270426, 6.653279], [4.075446, 5.928956, 6.447708], [1.839202, 2.81867, 5.749528], [4.068003, 1.120777, 5.414812], [7.054101, 2.483042, 15.388964], [9.074904, 0.787622, 15.729019], [7.057577, 4.813839, 16.42177], [9.188548, 3.349656, 16.615912], [6.979865, 0.270738, 17.108647], [9.176615, 5.922921, 17.415329], [7.009275, 2.798407, 18.058564], [9.145351, 1.296421, 18.322662], [7.032771, 5.399083, 18.93502], [9.154904, 3.846417, 19.210768], [7.015056, 0.773974, 19.815419], [7.453481, 6.40151, 0.148152], [5.311784, 3.33106, 0.754922], [7.432651, 1.784853, 1.024581], [5.323617, 5.87976, 1.643204], [7.454362, 4.375694, 1.9058], [5.312595, 1.241786, 2.519114], [7.480344, 6.901611, 2.858117], [5.293565, 3.85256, 3.358788], [7.411983, 2.35657, 3.565345], [5.386589, 6.398481, 4.261154], [7.417562, 4.700668, 4.598912], [6.133346, 6.057884, 14.598935], [8.372949, 4.362157, 14.259134], [6.138515, 1.229364, 13.553643], [8.29067, 6.886277, 13.368331], [6.196413, 3.844526, 12.878356], [8.300908, 2.346477, 12.539584], [6.181293, 6.363425, 11.91603], [8.31239, 4.856244, 11.654212], [6.15851, 1.810594, 11.033081], [8.302227, 0.259731, 10.768908], [6.174986, 4.343236, 10.159751], [8.29828, 2.814268, 9.86408], [6.173448, 6.899305, 9.257758], [8.314313, 5.352344, 8.98833], [6.163138, 2.296143, 8.365243], [8.29408, 0.792844, 8.10635], [6.175248, 4.813658, 7.494923], [8.26988, 3.319805, 7.152471], [6.192447, 0.270586, 6.652671], [8.337761, 5.92866, 6.447922], [6.101068, 2.818576, 5.748847], [8.329899, 1.12049, 5.415125]]}, "relaxed_by_dft_angstrom": {"symbols": ["Ru", "Ru", "Co", "Ru", "Ru", "Ru", "Ru", "Ru", "Ru", "Ru", "Ru", "Ru", "Ru", "Ru", "Ru", "Ru", "Ru", "Ru", "Ru", "Ru", "Ru", "Ru", "Ru", "Ru", "Ru", "Ru", "Ru", "Ru", "Ru", "Ru", "Ru", "Ru", "Ru", "Ru", "Ru", "Ru", "Ru", "Ru", "Ru", "Ru", "Ru", "Ru", "Ru", "Ru", "Ru", "Ru", "Ru", "Ru", "Ru", "Ru", "Ru", "Ru", "Ru", "Ru", "Ru", "Ru", "Ru", "Ru", "Ru", "Ru", "Ru", "Ru", "Ru", "Ru", "Ru", "Ru", "Ru", "Ru", "Ru", "Ru", "Ru", "Ru", "Ru", "Ru", "Ru", "Ru", "Ru", "Ru", "Ru", "Ru", "Ru", "Ru", "Ru", "Ru", "Ru", "Ru", "Ru", "Ru"], "cell": [[8.5232, 0.0, 0.0], [0.0, 7.153318, 0.0], [1.70464, 0.0, 19.963102]], "positions": [[2.767612, 2.539161, 15.39079], [4.812204, 0.804836, 15.71495], [2.808925, 4.810187, 16.481664], [4.895799, 3.348742, 16.617204], [2.727585, 0.256138, 17.100838], [4.883347, 5.922448, 17.412284], [2.756067, 2.803465, 18.06121], [4.880163, 1.294173, 18.322595], [2.771724, 5.388915, 18.935351], [4.892933, 3.844773, 19.214871], [2.754772, 0.782802, 19.813068], [3.188624, 6.401888, 0.146394], [1.055148, 3.330883, 0.757222], [3.174492, 1.78402, 1.02604], [1.064024, 5.87658, 1.635017], [3.195935, 4.37687, 1.906693], [1.05193, 1.242217, 2.514957], [3.217464, 6.900552, 2.857664], [1.0356, 3.854543, 3.359223], [3.15182, 2.356722, 3.565331], [1.12645, 6.402224, 4.259508], [3.158876, 4.699873, 4.596899], [1.886777, 6.032131, 14.659972], [4.095954, 4.366142, 14.295342], [1.890483, 1.214548, 13.582813], [4.009253, 6.880428, 13.369133], [1.941496, 3.838204, 12.876526], [4.036836, 2.351285, 12.528636], [1.913421, 6.357765, 11.918719], [4.046872, 4.858341, 11.655573], [1.892261, 1.806064, 11.043469], [4.0364, 0.260306, 10.769413], [1.914054, 4.343531, 10.160552], [4.031799, 2.813025, 9.860615], [1.910737, 6.898097, 9.261192], [4.051467, 5.351611, 8.990107], [1.898615, 2.293137, 8.366794], [4.028967, 0.79111, 8.106115], [1.911457, 4.811605, 7.497142], [4.00595, 3.318176, 7.150785], [1.927425, 0.269297, 6.65386], [4.076076, 5.927282, 6.449021], [1.837487, 2.820096, 5.749566], [4.061879, 1.118863, 5.417724], [7.05779, 2.477045, 15.386803], [9.079437, 0.784747, 15.732321], [7.06123, 4.817106, 16.421072], [9.19028, 3.355589, 16.616792], [6.983172, 0.271768, 17.110395], [9.171489, 5.923311, 17.421202], [7.012722, 2.800375, 18.056729], [9.14877, 1.299168, 18.321737], [7.035704, 5.398897, 18.937821], [9.154353, 3.842999, 19.218127], [7.01613, 0.777439, 19.815705], [7.454613, 6.403703, 0.15159], [5.314427, 3.330362, 0.756453], [7.434326, 1.785524, 1.025328], [5.325117, 5.880311, 1.644324], [7.455978, 4.377495, 1.906923], [5.314313, 1.242736, 2.517766], [7.480691, 6.90023, 2.858023], [5.296546, 3.853738, 3.3606], [7.413298, 2.356703, 3.565265], [5.387014, 6.401357, 4.260832], [7.421406, 4.699437, 4.596415], [6.134459, 6.055654, 14.594662], [8.376044, 4.361894, 14.254451], [6.129835, 1.230837, 13.550948], [8.289593, 6.885671, 13.366944], [6.192361, 3.846766, 12.88024], [8.299161, 2.347918, 12.539315], [6.178387, 6.363635, 11.913648], [8.309672, 4.858678, 11.651425], [6.155267, 1.81027, 11.031556], [8.301117, 0.258356, 10.767626], [6.174685, 4.34281, 10.157798], [8.295036, 2.812097, 9.86098], [6.171175, 6.89895, 9.257766], [8.312846, 5.352613, 8.987626], [6.160637, 2.295431, 8.364256], [8.291498, 0.791095, 8.105817], [6.17279, 4.811799, 7.496661], [8.268227, 3.31909, 7.152229], [6.188543, 0.270498, 6.652873], [8.33714, 5.927351, 6.448195], [6.099935, 2.82001, 5.748732], [8.324524, 1.118839, 5.416828]]}}, {"cell": "Σ7(21-30) tilt boundary with one Co", "site": "in place of one Ru, 0.0 Å from site 2, 10 neighbours at 2.53–2.80 Å and the next at 3.68, +1.8 µB", "energy_from_the_grain_eV": -0.303, "dft_version": "0.2.0", "k_mesh": [4, 5, 2], "energy_eV": -517607.86599547183, "stress_GPa": [[-1.4304, 0.093, -0.4498], [0.093, -0.875, -0.1748], [-0.4498, -0.1748, 1.0146]], "total_site_moment_bohr_magnetons": 1.83, "start_made_by": "relaxation in the learned potential PET-OMat", "start_angstrom": {"symbols": ["Ru", "Ru", "Ru", "Ru", "Ru", "Ru", "Ru", "Ru", "Ru", "Ru", "Ru", "Ru", "Ru", "Ru", "Ru", "Ru", "Ru", "Ru", "Ru", "Ru", "Ru", "Ru", "Ru", "Ru", "Ru", "Ru", "Ru", "Ru", "Ru", "Ru", "Ru", "Ru", "Ru", "Ru", "Ru", "Ru", "Ru", "Ru", "Ru", "Ru", "Ru", "Ru", "Co", "Ru", "Ru", "Ru", "Ru", "Ru", "Ru", "Ru", "Ru", "Ru", "Ru", "Ru", "Ru", "Ru", "Ru", "Ru", "Ru", "Ru", "Ru", "Ru", "Ru", "Ru", "Ru", "Ru", "Ru", "Ru", "Ru", "Ru", "Ru", "Ru", "Ru", "Ru", "Ru", "Ru", "Ru", "Ru", "Ru", "Ru", "Ru", "Ru", "Ru", "Ru", "Ru", "Ru", "Ru", "Ru"], "cell": [[8.5232, 0.0, 0.0], [0.0, 7.153318, 0.0], [1.70464, 0.0, 19.963102]], "positions": [[2.781334, 2.469127, 15.399624], [4.812013, 0.767351, 15.728646], [2.780724, 4.80579, 16.42904], [4.900758, 3.310982, 16.639791], [2.714036, 0.261661, 17.128749], [4.879113, 5.920391, 17.474535], [2.73576, 2.785548, 18.090025], [4.864604, 1.280629, 18.349325], [2.753087, 5.377757, 18.968288], [4.873247, 3.832893, 19.242015], [2.736187, 0.760532, 19.841741], [3.168796, 6.382359, 0.180674], [1.030748, 3.314798, 0.787039], [3.15135, 1.767978, 1.059882], [1.039139, 5.856891, 1.675232], [3.169331, 4.356392, 1.946845], [1.026446, 1.224901, 2.546429], [3.196331, 6.882892, 2.88241], [1.007149, 3.828261, 3.398984], [3.102579, 2.343021, 3.616812], [1.111289, 6.382702, 4.273412], [3.105579, 4.67788, 4.652443], [1.89405, 6.057651, 14.577473], [4.116867, 4.352345, 14.253868], [1.882759, 1.247079, 13.54531], [4.031117, 6.903613, 13.340771], [1.954874, 3.856559, 12.846205], [4.050135, 2.363156, 12.498876], [1.934302, 6.38249, 11.889199], [4.066648, 4.87765, 11.633286], [1.915807, 1.82531, 10.999953], [4.055951, 0.277015, 10.738305], [1.933516, 4.361756, 10.137348], [4.054308, 2.834723, 9.837879], [1.933499, 6.910013, 9.225746], [4.076805, 5.365018, 8.968863], [1.925231, 2.31664, 8.330329], [4.057813, 0.815004, 8.085378], [1.938275, 4.839717, 7.451621], [4.011288, 3.338858, 7.106916], [1.959267, 0.294764, 6.637806], [4.09729, 5.942758, 6.450066], [1.871128, 2.80098, 5.782451], [4.08822, 1.132625, 5.399068], [7.04249, 2.469245, 15.399825], [9.074083, 0.767493, 15.727653], [7.042194, 4.805605, 16.428452], [9.162891, 3.310872, 16.6383], [6.975139, 0.261497, 17.128336], [9.141112, 5.920695, 17.473353], [6.99605, 2.785624, 18.088712], [9.126573, 1.281184, 18.347154], [7.014382, 5.378984, 18.966595], [9.135308, 3.833096, 19.238507], [6.993932, 0.7608, 19.841377], [7.432318, 6.385579, 0.177451], [5.28881, 3.314858, 0.785686], [7.41238, 1.767465, 1.046489], [5.299927, 5.861341, 1.669017], [7.429876, 4.360207, 1.935811], [5.284076, 1.226997, 2.543695], [7.454664, 6.891943, 2.881053], [5.259098, 3.836992, 3.389303], [7.378511, 2.347636, 3.572466], [5.360803, 6.374948, 4.270197], [7.390541, 4.696151, 4.617083], [6.155552, 6.058391, 14.578527], [8.37936, 4.351935, 14.253312], [6.145335, 1.247293, 13.545648], [8.293297, 6.90318, 13.340541], [6.216929, 3.855572, 12.84899], [8.31395, 2.363367, 12.497382], [6.196223, 6.382783, 11.890449], [8.327339, 4.878113, 11.632111], [6.177628, 1.823663, 11.007924], [8.319032, 0.277517, 10.737622], [6.196767, 4.360395, 10.137924], [8.319758, 2.83619, 9.834662], [6.195174, 6.917248, 9.231504], [8.336613, 5.369399, 8.963762], [6.187957, 2.322323, 8.341448], [8.315376, 0.819115, 8.083414], [6.205416, 4.825424, 7.466814], [8.315315, 3.340231, 7.101171], [6.222227, 0.291712, 6.627857], [8.349311, 5.964908, 6.436777], [6.109942, 2.817827, 5.75284], [8.386492, 1.171103, 5.409775]]}, "relaxed_by_dft_angstrom": {"symbols": ["Ru", "Ru", "Ru", "Ru", "Ru", "Ru", "Ru", "Ru", "Ru", "Ru", "Ru", "Ru", "Ru", "Ru", "Ru", "Ru", "Ru", "Ru", "Ru", "Ru", "Ru", "Ru", "Ru", "Ru", "Ru", "Ru", "Ru", "Ru", "Ru", "Ru", "Ru", "Ru", "Ru", "Ru", "Ru", "Ru", "Ru", "Ru", "Ru", "Ru", "Ru", "Ru", "Co", "Ru", "Ru", "Ru", "Ru", "Ru", "Ru", "Ru", "Ru", "Ru", "Ru", "Ru", "Ru", "Ru", "Ru", "Ru", "Ru", "Ru", "Ru", "Ru", "Ru", "Ru", "Ru", "Ru", "Ru", "Ru", "Ru", "Ru", "Ru", "Ru", "Ru", "Ru", "Ru", "Ru", "Ru", "Ru", "Ru", "Ru", "Ru", "Ru", "Ru", "Ru", "Ru", "Ru", "Ru", "Ru"], "cell": [[8.5232, 0.0, 0.0], [0.0, 7.153318, 0.0], [1.70464, 0.0, 19.963102]], "positions": [[2.779595, 2.469038, 15.401668], [4.813204, 0.76659, 15.730357], [2.779584, 4.806654, 16.430162], [4.900246, 3.312236, 16.638649], [2.715752, 0.262566, 17.128542], [4.879806, 5.923424, 17.475271], [2.737407, 2.787765, 18.090935], [4.866202, 1.283538, 18.34601], [2.756414, 5.38093, 18.96689], [4.873995, 3.83516, 19.240266], [2.737989, 0.762685, 19.841104], [3.172272, 6.385584, 0.177657], [1.032239, 3.318389, 0.783435], [3.153445, 1.771447, 1.057411], [1.040134, 5.861382, 1.672279], [3.17146, 4.361912, 1.940539], [1.03444, 1.228187, 2.543011], [3.196546, 6.887922, 2.874675], [1.013541, 3.82946, 3.400982], [3.107319, 2.347224, 3.604203], [1.112467, 6.38432, 4.274155], [3.120186, 4.696424, 4.645181], [1.895779, 6.057973, 14.576725], [4.116509, 4.350638, 14.254396], [1.881158, 1.247328, 13.544731], [4.031167, 6.901183, 13.343359], [1.953662, 3.85497, 12.843291], [4.050164, 2.361812, 12.499522], [1.933465, 6.381543, 11.891558], [4.065066, 4.877355, 11.637656], [1.913565, 1.822794, 11.001336], [4.054662, 0.273524, 10.739328], [1.933813, 4.357867, 10.140767], [4.053104, 2.828874, 9.840846], [1.929736, 6.904811, 9.224809], [4.077904, 5.363426, 8.973169], [1.920524, 2.316368, 8.347571], [4.056864, 0.815529, 8.087055], [1.937597, 4.839484, 7.464411], [4.012585, 3.333116, 7.110688], [1.951154, 0.297514, 6.634903], [4.098255, 5.942895, 6.453494], [1.857314, 2.789297, 5.769067], [4.083502, 1.131897, 5.399117], [7.040489, 2.471162, 15.401527], [9.073888, 0.765706, 15.729261], [7.042561, 4.807976, 16.429273], [9.162067, 3.310646, 16.637368], [6.977629, 0.263496, 17.129337], [9.141539, 5.923392, 17.47529], [6.997526, 2.787336, 18.088425], [9.128809, 1.283411, 18.344851], [7.017984, 5.38185, 18.965485], [9.13544, 3.834758, 19.236679], [6.996053, 0.763146, 19.838942], [7.435094, 6.387511, 0.174791], [5.291196, 3.317194, 0.782623], [7.414301, 1.768608, 1.044304], [5.301991, 5.863759, 1.665149], [7.437137, 4.364629, 1.934051], [5.291389, 1.228378, 2.541965], [7.456493, 6.895109, 2.880323], [5.265704, 3.841462, 3.387242], [7.375731, 2.352447, 3.567386], [5.359892, 6.378793, 4.2721], [7.402493, 4.700434, 4.606509], [6.156389, 6.057759, 14.578487], [8.381504, 4.348483, 14.252584], [6.145638, 1.245505, 13.546303], [8.29426, 6.899599, 13.342814], [6.215446, 3.853968, 12.849403], [8.312382, 2.361927, 12.49539], [6.195024, 6.379989, 11.892492], [8.326142, 4.877302, 11.634975], [6.175405, 1.822282, 11.010998], [8.316175, 0.27346, 10.740366], [6.195583, 4.358231, 10.142348], [8.317028, 2.832167, 9.837293], [6.192105, 6.916267, 9.233109], [8.334681, 5.36574, 8.968138], [6.185671, 2.315108, 8.342566], [8.317462, 0.814862, 8.088507], [6.198403, 4.825063, 7.468761], [8.305197, 3.337311, 7.104451], [6.215918, 0.286932, 6.633249], [8.358124, 5.94957, 6.440026], [6.108543, 2.821663, 5.749291], [8.354622, 1.155936, 5.410013]]}}, {"cell": "Σ7(21-30) tilt boundary with one Co", "site": "in place of one Ru, 0.0 Å from site 7, 12 neighbours at 2.58–2.74 Å and the next at 3.72, +1.6 µB", "energy_from_the_grain_eV": -0.226, "dft_version": "0.2.0", "k_mesh": [4, 5, 2], "energy_eV": -517607.7910255472, "stress_GPa": [[-1.2087, 0.0275, 0.02], [0.0275, -0.7268, -0.0073], [0.02, -0.0073, 0.8191]], "total_site_moment_bohr_magnetons": 1.62, "start_made_by": "relaxation in the learned potential PET-OMat", "start_angstrom": {"symbols": ["Ru", "Ru", "Ru", "Ru", "Ru", "Ru", "Ru", "Ru", "Ru", "Ru", "Ru", "Ru", "Ru", "Ru", "Ru", "Ru", "Ru", "Ru", "Ru", "Ru", "Ru", "Ru", "Ru", "Ru", "Ru", "Ru", "Ru", "Ru", "Ru", "Ru", "Ru", "Ru", "Ru", "Ru", "Ru", "Ru", "Ru", "Co", "Ru", "Ru", "Ru", "Ru", "Ru", "Ru", "Ru", "Ru", "Ru", "Ru", "Ru", "Ru", "Ru", "Ru", "Ru", "Ru", "Ru", "Ru", "Ru", "Ru", "Ru", "Ru", "Ru", "Ru", "Ru", "Ru", "Ru", "Ru", "Ru", "Ru", "Ru", "Ru", "Ru", "Ru", "Ru", "Ru", "Ru", "Ru", "Ru", "Ru", "Ru", "Ru", "Ru", "Ru", "Ru", "Ru", "Ru", "Ru", "Ru", "Ru"], "cell": [[8.5232, 0.0, 0.0], [0.0, 7.153318, 0.0], [1.70464, 0.0, 19.963102]], "positions": [[2.793325, 2.470686, 15.388908], [4.820852, 0.77503, 15.725288], [2.799898, 4.812032, 16.42464], [4.917148, 3.318201, 16.628645], [2.731244, 0.26748, 17.123776], [4.899709, 5.928446, 17.466424], [2.756287, 2.793683, 18.077719], [4.887289, 1.290608, 18.34004], [2.777195, 5.388293, 18.960798], [4.898623, 3.841985, 19.229467], [2.760331, 0.770756, 19.833923], [3.195943, 6.395064, 0.171279], [1.059199, 3.32488, 0.773525], [3.179548, 1.777385, 1.042575], [1.069266, 5.877144, 1.665144], [3.200789, 4.371088, 1.924792], [1.058882, 1.236614, 2.537542], [3.225596, 6.898269, 2.877899], [1.045362, 3.849756, 3.373599], [3.162627, 2.345251, 3.580469], [1.136946, 6.392653, 4.277223], [3.172277, 4.693401, 4.620375], [1.877127, 6.047924, 14.579642], [4.105843, 4.352043, 14.243793], [1.867255, 1.235436, 13.545198], [4.012459, 6.897582, 13.332119], [1.935265, 3.843026, 12.851613], [4.030096, 2.351925, 12.506523], [1.912016, 6.369434, 11.893061], [4.041614, 4.858604, 11.628162], [1.891005, 1.814518, 11.010616], [4.030363, 0.268957, 10.730093], [1.906694, 4.349493, 10.143302], [4.027859, 2.820343, 9.832853], [1.914932, 6.915556, 9.232558], [4.045063, 5.363609, 8.974802], [1.906389, 2.288521, 8.352236], [4.02828, 0.808884, 8.120672], [1.905004, 4.817971, 7.488712], [4.002439, 3.320554, 7.137838], [1.942152, 0.287341, 6.673936], [4.045862, 5.97082, 6.469959], [1.832086, 2.824846, 5.749843], [4.052491, 1.146455, 5.464042], [7.054955, 2.470037, 15.389499], [9.084474, 0.77527, 15.726536], [7.060861, 4.812024, 16.42509], [9.178952, 3.318466, 16.629053], [6.992552, 0.267572, 17.122681], [9.161006, 5.928571, 17.46714], [7.01761, 2.79375, 18.07754], [9.148632, 1.290986, 18.339999], [7.038718, 5.38864, 18.961672], [9.16036, 3.841775, 19.229524], [7.022312, 0.770977, 19.834185], [7.457894, 6.396194, 0.170622], [5.319561, 3.325144, 0.772584], [7.441459, 1.778216, 1.041511], [5.331954, 5.877008, 1.664448], [7.462828, 4.373539, 1.923388], [5.32164, 1.236908, 2.535007], [7.483755, 6.898695, 2.88652], [5.301052, 3.85039, 3.372097], [7.418393, 2.355986, 3.575385], [5.379904, 6.401278, 4.289293], [7.421969, 4.698862, 4.608838], [6.132095, 6.047423, 14.580901], [8.367352, 4.35206, 14.246599], [6.130099, 1.235372, 13.544348], [8.273154, 6.894346, 13.343836], [6.197737, 3.842376, 12.84964], [8.291678, 2.351544, 12.507327], [6.170726, 6.368975, 11.89233], [8.302871, 4.866901, 11.634624], [6.149435, 1.813988, 11.010258], [8.291135, 0.264855, 10.741752], [6.167607, 4.349533, 10.140966], [8.288535, 2.82123, 9.838683], [6.154079, 6.91531, 9.227563], [8.305857, 5.364948, 8.975871], [6.139611, 2.285147, 8.347098], [8.284296, 0.802325, 8.096601], [6.1677, 4.820286, 7.480247], [8.263355, 3.32324, 7.15191], [6.178734, 0.282287, 6.661805], [8.332086, 5.940778, 6.447472], [6.105981, 2.821398, 5.74834], [8.333296, 1.116202, 5.419214]]}, "relaxed_by_dft_angstrom": {"symbols": ["Ru", "Ru", "Ru", "Ru", "Ru", "Ru", "Ru", "Ru", "Ru", "Ru", "Ru", "Ru", "Ru", "Ru", "Ru", "Ru", "Ru", "Ru", "Ru", "Ru", "Ru", "Ru", "Ru", "Ru", "Ru", "Ru", "Ru", "Ru", "Ru", "Ru", "Ru", "Ru", "Ru", "Ru", "Ru", "Ru", "Ru", "Co", "Ru", "Ru", "Ru", "Ru", "Ru", "Ru", "Ru", "Ru", "Ru", "Ru", "Ru", "Ru", "Ru", "Ru", "Ru", "Ru", "Ru", "Ru", "Ru", "Ru", "Ru", "Ru", "Ru", "Ru", "Ru", "Ru", "Ru", "Ru", "Ru", "Ru", "Ru", "Ru", "Ru", "Ru", "Ru", "Ru", "Ru", "Ru", "Ru", "Ru", "Ru", "Ru", "Ru", "Ru", "Ru", "Ru", "Ru", "Ru", "Ru", "Ru"], "cell": [[8.5232, 0.0, 0.0], [0.0, 7.153318, 0.0], [1.70464, 0.0, 19.963102]], "positions": [[2.79099, 2.470228, 15.390596], [4.82086, 0.773897, 15.725378], [2.799715, 4.812005, 16.426196], [4.91548, 3.317332, 16.627609], [2.731255, 0.26688, 17.123743], [4.899222, 5.928867, 17.465036], [2.756516, 2.793401, 18.078475], [4.887765, 1.290805, 18.339267], [2.77951, 5.388654, 18.960486], [4.898402, 3.841809, 19.229128], [2.760358, 0.771181, 19.832295], [3.196665, 6.394561, 0.169798], [1.06033, 3.325151, 0.773135], [3.178411, 1.777983, 1.0413], [1.071279, 5.8768, 1.664579], [3.202299, 4.370369, 1.923542], [1.059299, 1.23685, 2.536369], [3.225448, 6.896693, 2.874951], [1.048615, 3.851712, 3.373197], [3.165433, 2.346, 3.579291], [1.138515, 6.393237, 4.275514], [3.180938, 4.69203, 4.615001], [1.879264, 6.048499, 14.57914], [4.104329, 4.352469, 14.244501], [1.865394, 1.236541, 13.54545], [4.014056, 6.896033, 13.332961], [1.935163, 3.844248, 12.852522], [4.029377, 2.353507, 12.506691], [1.911768, 6.368498, 11.895074], [4.041813, 4.858879, 11.628791], [1.887314, 1.815872, 11.011396], [4.029993, 0.26741, 10.733657], [1.90686, 4.350538, 10.145893], [4.02574, 2.823172, 9.834835], [1.906145, 6.913712, 9.235784], [4.047078, 5.359508, 8.978414], [1.89613, 2.292043, 8.352122], [4.034388, 0.806877, 8.127676], [1.902584, 4.816967, 7.491297], [4.004484, 3.322656, 7.132589], [1.941538, 0.287473, 6.677725], [4.042833, 5.972411, 6.472769], [1.827268, 2.827811, 5.751565], [4.03988, 1.145931, 5.467698], [7.051859, 2.469812, 15.391139], [9.085037, 0.773587, 15.727898], [7.062893, 4.812511, 16.426637], [9.17723, 3.316578, 16.628264], [6.992307, 0.26739, 17.121008], [9.160393, 5.929157, 17.467923], [7.017546, 2.794098, 18.078609], [9.148735, 1.290871, 18.338439], [7.040345, 5.389386, 18.961485], [9.160224, 3.841277, 19.229278], [7.022592, 0.771951, 19.833624], [7.45897, 6.395439, 0.170171], [5.321481, 3.325553, 0.772034], [7.441858, 1.777853, 1.039854], [5.332708, 5.875769, 1.665745], [7.464435, 4.373159, 1.922066], [5.322317, 1.234533, 2.526092], [7.483887, 6.897654, 2.882922], [5.303661, 3.850897, 3.371369], [7.417539, 2.353904, 3.571885], [5.379142, 6.405081, 4.288382], [7.427123, 4.697486, 4.603685], [6.132994, 6.046932, 14.580993], [8.36674, 4.351453, 14.245765], [6.12936, 1.235465, 13.544445], [8.274681, 6.893326, 13.346949], [6.197475, 3.843076, 12.851396], [8.290674, 2.352268, 12.505755], [6.171315, 6.367974, 11.894531], [8.301164, 4.867841, 11.636526], [6.150715, 1.814358, 11.011378], [8.291963, 0.263985, 10.745357], [6.167413, 4.350312, 10.142485], [8.286003, 2.821977, 9.838414], [6.153917, 6.914947, 9.22927], [8.306071, 5.364752, 8.977242], [6.142703, 2.285343, 8.347767], [8.286918, 0.801435, 8.097714], [6.168132, 4.82119, 7.479704], [8.260337, 3.324103, 7.152193], [6.185615, 0.278607, 6.653266], [8.331226, 5.9403, 6.447277], [6.106442, 2.82429, 5.750172], [8.334048, 1.117981, 5.415078]]}}, {"cell": "clean (11-22) twin boundary", "k_mesh": [5, 5, 2], "energy_eV": -471251.61963105586, "stress_GPa": [[1.8758, 0.0, -0.0], [0.0, 1.0378, 0.0626], [-0.0, 0.0626, -0.0302]], "total_site_moment_bohr_magnetons": 0.0, "start_made_by": "relaxation in the learned potential PET-OMat", "start_angstrom": {"symbols": ["Ru", "Ru", "Ru", "Ru", "Ru", "Ru", "Ru", "Ru", "Ru", "Ru", "Ru", "Ru", "Ru", "Ru", "Ru", "Ru", "Ru", "Ru", "Ru", "Ru", "Ru", "Ru", "Ru", "Ru", "Ru", "Ru", "Ru", "Ru", "Ru", "Ru", "Ru", "Ru", "Ru", "Ru", "Ru", "Ru", "Ru", "Ru", "Ru", "Ru", "Ru", "Ru", "Ru", "Ru", "Ru", "Ru", "Ru", "Ru", "Ru", "Ru", "Ru", "Ru", "Ru", "Ru", "Ru", "Ru", "Ru", "Ru", "Ru", "Ru", "Ru", "Ru", "Ru", "Ru", "Ru", "Ru", "Ru", "Ru", "Ru", "Ru", "Ru", "Ru", "Ru", "Ru", "Ru", "Ru", "Ru", "Ru", "Ru", "Ru"], "cell": [[4.682946, 5.046903, -0.0], [-4.682946, 5.046903, -0.0], [0.0, -1.429956, 23.09771]], "positions": [[1.936356, 5.600171, 18.012226], [-1.932537, 3.076719, 18.012226], [-0.398132, -0.16113, 19.093845], [0.40195, 2.362321, 19.093845], [1.94678, 4.169196, 20.263036], [-1.942961, 1.645745, 20.263036], [-0.384989, 3.447389, 21.38852], [0.388808, 0.923937, 21.38852], [-2.73082, 2.715819, 22.542495], [2.734638, 5.239271, 22.542495], [-0.389347, 8.474634, 0.574299], [0.393165, 5.951182, 0.574299], [1.956483, 2.696162, 1.728274], [-1.952665, 5.219613, 1.728274], [-0.394693, 7.021257, 2.853759], [-4.284434, 4.497806, 2.853759], [-2.739604, 6.30468, 4.02295], [2.743423, 3.781229, 4.02295], [-0.405117, 5.590282, 5.104569], [0.408935, 8.113734, 5.104569], [-0.401537, 6.307587, 16.762403], [0.405355, 3.784136, 16.762403], [1.936608, 5.595296, 15.511534], [2.750156, 3.071845, 15.511534], [-0.398147, 4.881123, 14.43096], [0.401965, 2.357672, 14.43096], [1.9464, 4.161735, 13.259635], [-1.942581, 1.638284, 13.259635], [-0.386938, 3.440941, 12.138965], [0.390757, 5.964393, 12.138965], [1.954535, 2.702609, 10.977829], [2.73223, 5.22606, 10.977829], [-0.395073, 1.981815, 9.85716], [0.398891, 4.505266, 9.85716], [1.943326, 6.30933, 8.685835], [2.743438, 3.785878, 8.685835], [-0.404865, 5.595157, 7.605261], [0.408683, 3.071705, 7.605261], [1.939936, 4.882866, 6.354392], [-1.936118, 7.406317, 6.354392], [-2.74659, 5.600171, 18.012226], [2.750408, 3.076719, 18.012226], [-0.398132, 4.885773, 19.093845], [0.40195, 7.409224, 19.093845], [-2.736166, 4.169196, 20.263036], [-1.942961, 6.692647, 20.263036], [4.297956, 3.447389, 21.38852], [0.388808, 5.97084, 21.38852], [1.952126, 2.715819, 22.542495], [-1.948308, 5.239271, 22.542495], [-0.389347, 3.427731, 0.574299], [0.393165, 0.904279, 0.574299], [1.956483, 7.743064, 1.728274], [2.730281, 5.219613, 1.728274], [-0.394693, 1.974354, 2.853759], [0.398511, 4.497806, 2.853759], [1.943341, 6.30468, 4.02295], [-1.939523, 3.781229, 4.02295], [-0.405117, 0.54338, 5.104569], [0.408935, 3.066831, 5.104569], [-0.401537, 1.260684, 16.762403], [-4.277591, 3.784136, 16.762403], [-2.746338, 5.595296, 15.511534], [-1.93279, 3.071845, 15.511534], [-0.398147, -0.16578, 14.43096], [0.401965, 7.404574, 14.43096], [-2.736546, 4.161735, 13.259635], [-1.942581, 6.685187, 13.259635], [-0.386938, 8.487844, 12.138965], [0.390757, 0.91749, 12.138965], [-2.728411, 2.702609, 10.977829], [-1.950716, 5.22606, 10.977829], [-0.395073, 7.028718, 9.85716], [-4.284054, 4.505266, 9.85716], [-2.73962, 6.30933, 8.685835], [-1.939508, 3.785878, 8.685835], [-0.404865, 0.548254, 7.605261], [0.408683, 8.118608, 7.605261], [-2.743009, 4.882866, 6.354392], [-1.936118, 2.359414, 6.354392]]}, "relaxed_by_dft_angstrom": {"symbols": ["Ru", "Ru", "Ru", "Ru", "Ru", "Ru", "Ru", "Ru", "Ru", "Ru", "Ru", "Ru", "Ru", "Ru", "Ru", "Ru", "Ru", "Ru", "Ru", "Ru", "Ru", "Ru", "Ru", "Ru", "Ru", "Ru", "Ru", "Ru", "Ru", "Ru", "Ru", "Ru", "Ru", "Ru", "Ru", "Ru", "Ru", "Ru", "Ru", "Ru", "Ru", "Ru", "Ru", "Ru", "Ru", "Ru", "Ru", "Ru", "Ru", "Ru", "Ru", "Ru", "Ru", "Ru", "Ru", "Ru", "Ru", "Ru", "Ru", "Ru", "Ru", "Ru", "Ru", "Ru", "Ru", "Ru", "Ru", "Ru", "Ru", "Ru", "Ru", "Ru", "Ru", "Ru", "Ru", "Ru", "Ru", "Ru", "Ru", "Ru"], "cell": [[4.682946, 5.046903, 0.0], [-4.682946, 5.046903, 0.0], [0.0, -1.429956, 23.09771]], "positions": [[1.939258, 5.599033, 18.01309], [-1.93544, 3.075581, 18.01309], [-0.406529, -0.155664, 19.085657], [0.410347, 2.367787, 19.085657], [1.948109, 4.169616, 20.267463], [-1.94429, 1.646165, 20.267463], [-0.388038, 3.449269, 21.385978], [0.391856, 0.925818, 21.385978], [-2.73107, 2.711311, 22.546359], [2.734889, 5.234763, 22.546359], [-0.389597, 8.479142, 0.570435], [0.393416, 5.95569, 0.570435], [1.953435, 2.694281, 1.730817], [-1.949617, 5.217732, 1.730817], [-0.393364, 7.020837, 2.849332], [-4.285763, 4.497385, 2.849332], [-2.748002, 6.299214, 4.031138], [2.75182, 3.775763, 4.031138], [-0.402215, 5.59142, 5.103704], [0.406033, 8.114872, 5.103704], [-0.407131, 6.328487, 16.761617], [0.41095, 3.805036, 16.761617], [1.941139, 5.592477, 15.512982], [2.745625, 3.069026, 15.512982], [-0.407214, 4.881771, 14.439165], [0.411032, 2.35832, 14.439165], [1.949992, 4.158378, 13.253565], [-1.946174, 1.634926, 13.253565], [-0.389799, 3.446224, 12.144681], [0.393618, 5.969675, 12.144681], [1.951674, 2.697327, 10.972114], [2.735091, 5.220778, 10.972114], [-0.391481, 1.985172, 9.86323], [0.395299, 4.508624, 9.86323], [1.934259, 6.308682, 8.67763], [2.752505, 3.78523, 8.67763], [-0.400334, 5.597976, 7.603812], [0.404152, 3.074524, 7.603812], [1.934342, 4.861966, 6.355178], [-1.930523, 7.385417, 6.355178], [-2.743688, 5.599033, 18.01309], [2.747506, 3.075581, 18.01309], [-0.406529, 4.891239, 19.085657], [0.410347, 7.41469, 19.085657], [-2.734837, 4.169616, 20.267463], [-1.94429, 6.693068, 20.267463], [4.294908, 3.449269, 21.385978], [0.391856, 5.972721, 21.385978], [1.951876, 2.711311, 22.546359], [-1.948057, 5.234763, 22.546359], [-0.389597, 3.432239, 0.570435], [0.393416, 0.908787, 0.570435], [1.953435, 7.741184, 1.730817], [2.733329, 5.217732, 1.730817], [-0.393364, 1.973934, 2.849332], [0.397183, 4.497385, 2.849332], [1.934944, 6.299214, 4.031138], [-1.931126, 3.775763, 4.031138], [-0.402215, 0.544517, 5.103704], [0.406033, 3.067969, 5.103704], [-0.407131, 1.281584, 16.761617], [-4.271996, 3.805036, 16.761617], [-2.741807, 5.592477, 15.512982], [-1.937321, 3.069026, 15.512982], [-0.407214, -0.165132, 14.439165], [0.411032, 7.405223, 14.439165], [-2.732954, 4.158378, 13.253565], [-1.946174, 6.681829, 13.253565], [-0.389799, 8.493127, 12.144681], [0.393618, 0.922772, 12.144681], [-2.731272, 2.697327, 10.972114], [-1.947855, 5.220778, 10.972114], [-0.391481, 7.032075, 9.86323], [-4.287647, 4.508624, 9.86323], [-2.748687, 6.308682, 8.67763], [-1.930441, 3.78523, 8.67763], [-0.400334, 0.551073, 7.603812], [0.404152, 8.121427, 7.603812], [-2.748604, 4.861966, 6.355178], [-1.930523, 2.338514, 6.355178]]}}, {"cell": "(11-22) twin boundary with one Co", "site": "in place of one Ru, 0.0 Å from site 1, with like sites only 2.50 Å apart, 11 neighbours at 2.48–2.76 Å and the next at 3.65, +1.7 µB", "energy_from_the_grain_eV": -0.163, "dft_version": "0.2.0", "k_mesh": [5, 5, 2], "energy_eV": -470491.99411003676, "stress_GPa": [[2.4905, -0.0258, 0.0794], [-0.0258, 1.7696, 0.0729], [0.0794, 0.0729, 0.7725]], "total_site_moment_bohr_magnetons": 1.73, "start_made_by": "relaxation in the learned potential PET-OMat", "start_angstrom": {"symbols": ["Ru", "Ru", "Ru", "Ru", "Ru", "Ru", "Ru", "Ru", "Ru", "Ru", "Ru", "Ru", "Ru", "Ru", "Ru", "Ru", "Ru", "Ru", "Ru", "Ru", "Ru", "Ru", "Ru", "Ru", "Ru", "Ru", "Ru", "Ru", "Ru", "Ru", "Ru", "Ru", "Ru", "Ru", "Ru", "Ru", "Ru", "Ru", "Ru", "Ru", "Ru", "Ru", "Ru", "Ru", "Ru", "Ru", "Ru", "Ru", "Ru", "Ru", "Ru", "Ru", "Ru", "Ru", "Ru", "Ru", "Ru", "Ru", "Ru", "Ru", "Ru", "Ru", "Ru", "Ru", "Ru", "Ru", "Ru", "Ru", "Ru", "Ru", "Ru", "Ru", "Ru", "Ru", "Ru", "Ru", "Co", "Ru", "Ru", "Ru"], "cell": [[4.682946, 5.046903, 0.0], [-4.682946, 5.046903, 0.0], [0.0, -1.429956, 23.09771]], "positions": [[1.942588, 5.601019, 18.016452], [-1.930742, 3.077872, 18.015751], [-0.402233, -0.153206, 19.091538], [0.414624, 2.369668, 19.090064], [1.953467, 4.171452, 20.273981], [-1.939213, 1.648248, 20.273886], [-0.382026, 3.450906, 21.394375], [0.397821, 0.927596, 21.395018], [-2.72394, 2.71335, 22.557487], [2.741548, 5.23662, 22.556336], [-0.381278, 8.481094, 0.583775], [0.400822, 5.957078, 0.580998], [1.964396, 2.695244, 1.744227], [-1.94119, 5.218389, 1.743967], [-0.382938, 7.020907, 2.863094], [-4.280249, 4.501699, 2.873924], [-2.736477, 6.300172, 4.044417], [2.768327, 3.783038, 4.048873], [-0.390859, 5.588746, 5.113508], [0.418571, 8.11134, 5.114752], [-0.40507, 6.330496, 16.761821], [0.413726, 3.806293, 16.762584], [1.941639, 5.595153, 15.512545], [2.746382, 3.072271, 15.512648], [-0.407221, 4.885297, 14.437166], [0.410429, 2.36047, 14.43518], [1.9492, 4.1619, 13.24862], [-1.948097, 1.637015, 13.250548], [-0.390967, 3.444469, 12.13248], [0.390734, 5.970852, 12.137643], [1.95126, 2.702778, 10.96595], [2.731265, 5.227415, 10.965463], [-0.397271, 1.981931, 9.857158], [0.394468, 4.504212, 9.852569], [1.940297, 6.315062, 8.66764], [2.765297, 3.790235, 8.671259], [-0.392306, 5.595568, 7.60584], [0.390592, 3.041053, 7.596274], [1.95301, 4.856808, 6.368439], [-1.923934, 7.377941, 6.366156], [-2.740458, 5.600939, 18.016207], [2.752226, 3.077936, 18.015791], [-0.402174, 4.893664, 19.091554], [0.414587, 7.416683, 19.089985], [-2.729409, 4.171357, 20.27379], [-1.93897, 6.695166, 20.273626], [4.300932, 3.451173, 21.395152], [0.397672, 5.974823, 21.394934], [1.959483, 2.713064, 22.556779], [-1.940919, 5.236931, 22.55592], [-0.382159, 3.432916, 0.582335], [0.400882, 0.911063, 0.584568], [1.961235, 7.744817, 1.745429], [2.742414, 5.219918, 1.74512], [-0.384464, 1.968429, 2.873453], [0.407614, 4.496607, 2.859192], [1.94799, 6.298255, 4.045656], [-1.923422, 3.775465, 4.042407], [-0.382212, 0.547622, 5.164205], [0.417299, 3.071907, 5.114666], [-0.40523, 1.283398, 16.762401], [-4.26942, 3.806598, 16.762484], [-2.74117, 5.595604, 15.512301], [-1.936229, 3.072358, 15.512311], [-0.407265, -0.162292, 14.43532], [0.411399, 7.407299, 14.436227], [-2.732789, 4.161894, 13.24913], [-1.946044, 6.686106, 13.249407], [-0.390373, 8.498204, 12.134862], [0.394234, 0.924648, 12.141133], [-2.735891, 2.705139, 10.966667], [-1.949187, 5.225164, 10.969506], [-0.391359, 7.029052, 9.849497], [-4.304151, 4.517218, 9.838478], [-2.754686, 6.3127, 8.675926], [-1.932495, 3.790881, 8.676176], [-0.411537, 0.565847, 7.642387], [0.384859, 8.155216, 7.608839], [-2.756425, 4.867919, 6.363748], [-1.911938, 2.324006, 6.371596]]}, "relaxed_by_dft_angstrom": {"symbols": ["Ru", "Ru", "Ru", "Ru", "Ru", "Ru", "Ru", "Ru", "Ru", "Ru", "Ru", "Ru", "Ru", "Ru", "Ru", "Ru", "Ru", "Ru", "Ru", "Ru", "Ru", "Ru", "Ru", "Ru", "Ru", "Ru", "Ru", "Ru", "Ru", "Ru", "Ru", "Ru", "Ru", "Ru", "Ru", "Ru", "Ru", "Ru", "Ru", "Ru", "Ru", "Ru", "Ru", "Ru", "Ru", "Ru", "Ru", "Ru", "Ru", "Ru", "Ru", "Ru", "Ru", "Ru", "Ru", "Ru", "Ru", "Ru", "Ru", "Ru", "Ru", "Ru", "Ru", "Ru", "Ru", "Ru", "Ru", "Ru", "Ru", "Ru", "Ru", "Ru", "Ru", "Ru", "Ru", "Ru", "Co", "Ru", "Ru", "Ru"], "cell": [[4.682946, 5.046903, 0.0], [-4.682946, 5.046903, 0.0], [0.0, -1.429956, 23.09771]], "positions": [[1.9438, 5.600748, 18.015332], [-1.93115, 3.078071, 18.016814], [-0.402659, -0.154128, 19.090928], [0.415056, 2.369582, 19.091455], [1.954168, 4.170775, 20.274328], [-1.94111, 1.646966, 20.273693], [-0.382742, 3.450558, 21.393459], [0.39739, 0.927386, 21.393932], [-2.72537, 2.713427, 22.556798], [2.739984, 5.236441, 22.556478], [-0.381742, 8.480681, 0.582283], [0.398594, 5.956061, 0.580268], [1.962632, 2.694579, 1.742124], [-1.942151, 5.219038, 1.741973], [-0.385973, 7.021562, 2.86225], [-4.28281, 4.501925, 2.873913], [-2.734318, 6.303932, 4.041208], [2.766393, 3.783746, 4.045849], [-0.392751, 5.587993, 5.114122], [0.416371, 8.114796, 5.11497], [-0.403756, 6.329976, 16.762508], [0.412961, 3.807072, 16.763716], [1.942875, 5.595015, 15.513064], [2.746877, 3.071544, 15.512914], [-0.405714, 4.882364, 14.440344], [0.411878, 2.359958, 14.436126], [1.950647, 4.160645, 13.250208], [-1.94718, 1.635403, 13.252755], [-0.388217, 3.444389, 12.129023], [0.390912, 5.968904, 12.137769], [1.954083, 2.701815, 10.967876], [2.734016, 5.230618, 10.969599], [-0.3996, 1.985421, 9.8606], [0.397306, 4.503784, 9.853574], [1.941026, 6.315288, 8.675342], [2.765455, 3.788411, 8.677759], [-0.391957, 5.590956, 7.602595], [0.387678, 3.045836, 7.590892], [1.948216, 4.859095, 6.363608], [-1.925105, 7.384955, 6.36647], [-2.739771, 5.60018, 18.015542], [2.751225, 3.077384, 18.01563], [-0.402068, 4.89281, 19.091891], [0.414798, 7.416642, 19.090595], [-2.728939, 4.171309, 20.274584], [-1.940526, 6.69426, 20.273882], [4.300444, 3.450857, 21.394154], [0.397245, 5.974496, 21.394906], [1.957735, 2.712856, 22.555919], [-1.941959, 5.236879, 22.555166], [-0.384534, 3.431551, 0.580201], [0.398653, 0.910991, 0.584466], [1.959523, 7.747059, 1.746378], [2.740503, 5.217614, 1.742432], [-0.386399, 1.96922, 2.871808], [0.405446, 4.497832, 2.857503], [1.942395, 6.298896, 4.04494], [-1.92356, 3.776156, 4.040848], [-0.387642, 0.546999, 5.156027], [0.414004, 3.072441, 5.111126], [-0.403055, 1.283442, 16.76428], [-4.270246, 3.806134, 16.764233], [-2.740567, 5.59512, 15.512959], [-1.93596, 3.071908, 15.513733], [-0.406481, -0.160887, 14.43442], [0.413221, 7.408157, 14.437269], [-2.731417, 4.160964, 13.251482], [-1.945792, 6.687619, 13.249434], [-0.389145, 8.495599, 12.139289], [0.397522, 0.923193, 12.142105], [-2.735211, 2.702556, 10.973614], [-1.946902, 5.225578, 10.972125], [-0.389782, 7.031357, 9.845966], [-4.301347, 4.512654, 9.841806], [-2.742898, 6.316748, 8.683052], [-1.934569, 3.794977, 8.675249], [-0.39895, 0.561218, 7.632478], [0.395192, 8.142081, 7.611198], [-2.759357, 4.871951, 6.361651], [-1.917944, 2.331757, 6.370307]]}}, {"cell": "(11-22) twin boundary with one Co", "site": "in place of one Ru, 0.0 Å from site 4, with like sites only 2.63 Å apart, 12 neighbours at 2.60–2.74 Å and the next at 3.73, +1.6 µB", "energy_from_the_grain_eV": -0.084, "dft_version": "0.2.0", "k_mesh": [5, 5, 2], "energy_eV": -470491.9161973818, "stress_GPa": [[2.563, -0.0137, 0.0038], [-0.0137, 1.7648, 0.0499], [0.0038, 0.0499, 0.7199]], "total_site_moment_bohr_magnetons": 1.7, "start_made_by": "relaxation in the learned potential PET-OMat", "start_angstrom": {"symbols": ["Ru", "Ru", "Ru", "Ru", "Ru", "Ru", "Ru", "Ru", "Ru", "Ru", "Ru", "Ru", "Ru", "Ru", "Ru", "Ru", "Ru", "Ru", "Ru", "Ru", "Ru", "Ru", "Ru", "Ru", "Ru", "Ru", "Ru", "Ru", "Ru", "Ru", "Ru", "Ru", "Ru", "Ru", "Ru", "Ru", "Ru", "Ru", "Ru", "Ru", "Ru", "Ru", "Ru", "Ru", "Ru", "Ru", "Ru", "Ru", "Ru", "Ru", "Ru", "Ru", "Ru", "Ru", "Ru", "Ru", "Ru", "Ru", "Ru", "Ru", "Ru", "Ru", "Ru", "Ru", "Ru", "Ru", "Ru", "Ru", "Ru", "Ru", "Ru", "Ru", "Ru", "Co", "Ru", "Ru", "Ru", "Ru", "Ru", "Ru"], "cell": [[4.682946, 5.046903, 0.0], [-4.682946, 5.046903, 0.0], [0.0, -1.429956, 23.09771]], "positions": [[1.942362, 5.600438, 18.013187], [-1.930684, 3.076621, 18.011835], [-0.403077, -0.15418, 19.087855], [0.413788, 2.36854, 19.086787], [1.951943, 4.170028, 20.270972], [-1.940698, 1.646567, 20.270467], [-0.384403, 3.449253, 21.391382], [0.395288, 0.925854, 21.391455], [-2.726856, 2.71098, 22.553463], [2.738337, 5.23429, 22.553378], [-0.385565, 8.478383, 0.580121], [0.396974, 5.954713, 0.579418], [1.958114, 2.693019, 1.741565], [-1.946134, 5.21642, 1.741323], [-0.388485, 7.018557, 2.863481], [-4.282598, 4.494984, 2.865624], [-2.743434, 6.297964, 4.043988], [2.75672, 3.774386, 4.045802], [-0.39777, 5.587587, 5.116392], [0.411035, 8.109608, 5.130007], [-0.40409, 6.330968, 16.759123], [0.414308, 3.807473, 16.760652], [1.942665, 5.60018, 15.508585], [2.74817, 3.075801, 15.509803], [-0.40204, 4.884521, 14.432379], [0.414361, 2.355897, 14.425624], [1.953045, 4.164884, 13.25049], [-1.944755, 1.643225, 13.246579], [-0.388801, 3.450083, 12.139627], [0.396415, 5.969237, 12.133488], [1.954183, 2.704481, 10.972029], [2.748487, 5.226808, 10.968191], [-0.376904, 1.975092, 9.859486], [0.394377, 4.514356, 9.86762], [1.938171, 6.310993, 8.685745], [2.760957, 3.787088, 8.691891], [-0.393712, 5.612032, 7.6148], [0.406956, 3.085464, 7.622002], [1.936081, 4.860465, 6.363779], [-1.928657, 7.381785, 6.3681], [-2.740683, 5.600039, 18.013612], [2.751122, 3.077136, 18.01249], [-0.402752, 4.892858, 19.087783], [0.413861, 7.415748, 19.086816], [-2.730871, 4.1696, 20.270655], [-1.940657, 6.693394, 20.270781], [4.298417, 3.449235, 21.391421], [0.395268, 5.972925, 21.391453], [1.95581, 2.710937, 22.55345], [-1.944387, 5.234514, 22.553235], [-0.385445, 3.430863, 0.579863], [0.397388, 0.907577, 0.579484], [1.956779, 7.740273, 1.741441], [2.736932, 5.21675, 1.741065], [-0.389794, 1.970823, 2.861888], [0.401603, 4.494214, 2.860872], [1.939901, 6.297754, 4.045348], [-1.928322, 3.773418, 4.043039], [-0.397363, 0.541121, 5.127333], [0.408346, 3.064367, 5.118686], [-0.403803, 1.283766, 16.756536], [-4.268138, 3.806823, 16.757734], [-2.737561, 5.597158, 15.51048], [-1.934053, 3.074537, 15.508486], [-0.406171, -0.160784, 14.432776], [0.412451, 7.411504, 14.429698], [-2.730258, 4.168681, 13.247447], [-1.939779, 6.690841, 13.250091], [-0.37597, 8.497843, 12.12198], [0.396478, 0.923015, 12.130182], [-2.748761, 2.71316, 10.963961], [-1.953317, 5.226488, 10.965219], [-0.379753, 7.054747, 9.87279], [-4.282385, 4.516184, 9.880779], [-2.765094, 6.301297, 8.688193], [-1.924615, 3.789766, 8.686838], [-0.385691, 0.541478, 7.640248], [0.407611, 8.151326, 7.635143], [-2.741184, 4.857868, 6.367091], [-1.922328, 2.330058, 6.36868]]}, "relaxed_by_dft_angstrom": {"symbols": ["Ru", "Ru", "Ru", "Ru", "Ru", "Ru", "Ru", "Ru", "Ru", "Ru", "Ru", "Ru", "Ru", "Ru", "Ru", "Ru", "Ru", "Ru", "Ru", "Ru", "Ru", "Ru", "Ru", "Ru", "Ru", "Ru", "Ru", "Ru", "Ru", "Ru", "Ru", "Ru", "Ru", "Ru", "Ru", "Ru", "Ru", "Ru", "Ru", "Ru", "Ru", "Ru", "Ru", "Ru", "Ru", "Ru", "Ru", "Ru", "Ru", "Ru", "Ru", "Ru", "Ru", "Ru", "Ru", "Ru", "Ru", "Ru", "Ru", "Ru", "Ru", "Ru", "Ru", "Ru", "Ru", "Ru", "Ru", "Ru", "Ru", "Ru", "Ru", "Ru", "Ru", "Co", "Ru", "Ru", "Ru", "Ru", "Ru", "Ru"], "cell": [[4.682946, 5.046903, 0.0], [-4.682946, 5.046903, 0.0], [0.0, -1.429956, 23.09771]], "positions": [[1.943103, 5.601429, 18.013694], [-1.929625, 3.076701, 18.013121], [-0.402521, -0.154292, 19.087497], [0.414315, 2.368917, 19.088001], [1.95351, 4.170379, 20.271364], [-1.940949, 1.646766, 20.271885], [-0.383639, 3.449851, 21.390227], [0.395905, 0.926471, 21.391208], [-2.726126, 2.712692, 22.553392], [2.738586, 5.235276, 22.553084], [-0.385045, 8.479803, 0.579229], [0.397151, 5.955741, 0.577827], [1.958818, 2.695048, 1.739819], [-1.946147, 5.217585, 1.73994], [-0.387163, 7.020784, 2.859893], [-4.284052, 4.498433, 2.864694], [-2.742693, 6.300617, 4.039531], [2.75665, 3.775841, 4.042709], [-0.397758, 5.590834, 5.114675], [0.410912, 8.112956, 5.129542], [-0.402565, 6.330148, 16.761108], [0.412844, 3.806399, 16.764048], [1.941794, 5.599063, 15.51004], [2.747015, 3.072283, 15.512065], [-0.402542, 4.881149, 14.435027], [0.414936, 2.357512, 14.423549], [1.952548, 4.164745, 13.251847], [-1.944487, 1.638867, 13.251329], [-0.389573, 3.445587, 12.141939], [0.39354, 5.968943, 12.131026], [1.956171, 2.704722, 10.973457], [2.744978, 5.224288, 10.969102], [-0.378468, 1.98077, 9.857493], [0.393941, 4.513022, 9.867161], [1.937007, 6.30928, 8.684618], [2.760534, 3.787192, 8.694245], [-0.3958, 5.608315, 7.609496], [0.409657, 3.082319, 7.619547], [1.936129, 4.863171, 6.358384], [-1.929036, 7.387692, 6.361012], [-2.739153, 5.600564, 18.013721], [2.750555, 3.077566, 18.012899], [-0.401641, 4.892634, 19.0884], [0.414156, 7.416539, 19.089393], [-2.729563, 4.169341, 20.270953], [-1.941012, 6.693267, 20.271862], [4.299351, 3.449921, 21.391094], [0.396245, 5.974107, 21.391231], [1.956069, 2.712085, 22.553184], [-1.943545, 5.235813, 22.552475], [-0.38476, 3.431879, 0.5791], [0.397521, 0.908845, 0.579001], [1.95652, 7.741765, 1.740559], [2.737641, 5.219486, 1.739588], [-0.388622, 1.973083, 2.858508], [0.400764, 4.497122, 2.860006], [1.939828, 6.299736, 4.042881], [-1.927641, 3.77626, 4.039766], [-0.398109, 0.5431, 5.128111], [0.407606, 3.067728, 5.115692], [-0.401791, 1.281449, 16.759924], [-4.269561, 3.807634, 16.759569], [-2.737054, 5.593137, 15.512709], [-1.935343, 3.071587, 15.510794], [-0.407796, -0.163139, 14.43652], [0.414275, 7.408738, 14.434084], [-2.730551, 4.166898, 13.249293], [-1.940146, 6.685839, 13.255596], [-0.379069, 8.490095, 12.127072], [0.398328, 0.922145, 12.134238], [-2.747713, 2.705988, 10.973671], [-1.954586, 5.223659, 10.971129], [-0.381427, 7.043976, 9.874876], [-4.28433, 4.514415, 9.877552], [-2.763037, 6.307151, 8.684595], [-1.926477, 3.790169, 8.685129], [-0.388713, 0.539249, 7.637809], [0.41046, 8.148669, 7.632204], [-2.741482, 4.862095, 6.365069], [-1.921145, 2.336252, 6.36548]]}}, {"cell": "(11-22) twin boundary with one Co", "site": "in place of one Ru, 0.0 Å from site 4, with like sites only 2.63 Å apart, 12 neighbours at 2.61–2.71 Å and the next at 3.72, +1.7 µB", "energy_from_the_grain_eV": -0.034, "dft_version": "0.2.0", "k_mesh": [5, 5, 2], "energy_eV": -470491.8664944832, "stress_GPa": [[2.5829, 0.0087, -0.008], [0.0087, 1.7742, 0.1032], [-0.008, 0.1032, 0.6274]], "total_site_moment_bohr_magnetons": 1.67, "start_made_by": "relaxation in the learned potential PET-OMat", "start_angstrom": {"symbols": ["Ru", "Ru", "Ru", "Ru", "Ru", "Ru", "Ru", "Ru", "Ru", "Ru", "Ru", "Ru", "Ru", "Ru", "Ru", "Ru", "Ru", "Ru", "Ru", "Ru", "Ru", "Ru", "Ru", "Ru", "Ru", "Ru", "Ru", "Ru", "Ru", "Ru", "Ru", "Ru", "Ru", "Ru", "Ru", "Ru", "Ru", "Ru", "Ru", "Ru", "Ru", "Ru", "Ru", "Ru", "Ru", "Ru", "Ru", "Ru", "Ru", "Ru", "Ru", "Ru", "Ru", "Ru", "Ru", "Ru", "Ru", "Ru", "Ru", "Ru", "Ru", "Ru", "Ru", "Ru", "Ru", "Ru", "Ru", "Ru", "Ru", "Ru", "Ru", "Co", "Ru", "Ru", "Ru", "Ru", "Ru", "Ru", "Ru", "Ru"], "cell": [[4.682946, 5.046903, 0.0], [-4.682946, 5.046903, 0.0], [0.0, -1.429956, 23.09771]], "positions": [[1.941452, 5.602027, 18.012192], [-1.931708, 3.079279, 18.010406], [-0.403638, -0.151731, 19.086491], [0.413537, 2.371301, 19.084844], [1.951368, 4.173154, 20.268592], [-1.941405, 1.650297, 20.268478], [-0.385135, 3.453023, 21.389441], [0.394477, 0.929732, 21.389387], [-2.727961, 2.715261, 22.551387], [2.737587, 5.238705, 22.551291], [-0.386679, 8.483081, 0.577373], [0.396157, 5.959559, 0.576895], [1.956257, 2.698228, 1.739332], [-1.946963, 5.221659, 1.739205], [-0.39057, 7.025017, 2.859491], [-4.283028, 4.501505, 2.859112], [-2.744479, 6.303085, 4.042931], [2.755537, 3.780015, 4.042613], [-0.397641, 5.59481, 5.116178], [0.406427, 8.118311, 5.118865], [-0.402832, 6.330342, 16.759593], [0.415154, 3.806564, 16.757431], [1.947179, 5.591286, 15.508234], [2.74966, 3.06347, 15.501435], [-0.403005, 4.889187, 14.433344], [0.41264, 2.362152, 14.434332], [1.952061, 4.156423, 13.251034], [-1.941851, 1.628951, 13.244372], [-0.406397, 3.455752, 12.141543], [0.391526, 5.969775, 12.139861], [1.9674, 2.677891, 10.970688], [2.735347, 5.220057, 10.977731], [-0.386074, 1.981771, 9.871146], [0.394383, 4.50538, 9.877775], [1.937033, 6.309644, 8.690508], [2.757902, 3.790595, 8.698739], [-0.395879, 5.589497, 7.618601], [0.413168, 3.067333, 7.616674], [1.939743, 4.864103, 6.370706], [-1.928095, 7.383149, 6.373521], [-2.741168, 5.60254, 18.010609], [2.751127, 3.078647, 18.010081], [-0.403467, 4.895305, 19.086342], [0.413342, 7.418202, 19.085145], [-2.731854, 4.173478, 20.268584], [-1.941546, 6.696829, 20.268807], [4.297604, 3.452997, 21.389336], [0.394644, 5.976596, 21.389395], [1.954906, 2.715224, 22.551464], [-1.945399, 5.238766, 22.55099], [-0.386532, 3.43612, 0.577196], [0.395976, 0.912622, 0.577192], [1.956417, 7.745328, 1.739693], [2.735959, 5.221747, 1.739462], [-0.390919, 1.978609, 2.860387], [0.399888, 4.501335, 2.858766], [1.937357, 6.302729, 4.042715], [-1.928565, 3.780014, 4.043634], [-0.398384, 0.54957, 5.116304], [0.410181, 3.072429, 5.116814], [-0.40484, 1.285881, 16.75816], [-4.26961, 3.807376, 16.757227], [-2.73989, 5.59128, 15.507908], [-1.934726, 3.07145, 15.505455], [-0.40377, -0.162634, 14.435947], [0.419261, 7.411257, 14.436346], [-2.717258, 4.157725, 13.230874], [-1.940029, 6.676718, 13.240775], [-0.385099, 8.496081, 12.145953], [0.40657, 0.922829, 12.141994], [-2.716074, 2.715326, 10.982322], [-1.942831, 5.21761, 10.976451], [-0.407749, 7.019923, 9.873935], [-4.273022, 4.506235, 9.876864], [-2.734, 6.310051, 8.70906], [-1.925389, 3.787372, 8.698144], [-0.395369, 0.547104, 7.616104], [0.408747, 8.116636, 7.618107], [-2.745505, 4.862781, 6.368123], [-1.924747, 2.344423, 6.379138]]}, "relaxed_by_dft_angstrom": {"symbols": ["Ru", "Ru", "Ru", "Ru", "Ru", "Ru", "Ru", "Ru", "Ru", "Ru", "Ru", "Ru", "Ru", "Ru", "Ru", "Ru", "Ru", "Ru", "Ru", "Ru", "Ru", "Ru", "Ru", "Ru", "Ru", "Ru", "Ru", "Ru", "Ru", "Ru", "Ru", "Ru", "Ru", "Ru", "Ru", "Ru", "Ru", "Ru", "Ru", "Ru", "Ru", "Ru", "Ru", "Ru", "Ru", "Ru", "Ru", "Ru", "Ru", "Ru", "Ru", "Ru", "Ru", "Ru", "Ru", "Ru", "Ru", "Ru", "Ru", "Ru", "Ru", "Ru", "Ru", "Ru", "Ru", "Ru", "Ru", "Ru", "Ru", "Ru", "Ru", "Co", "Ru", "Ru", "Ru", "Ru", "Ru", "Ru", "Ru", "Ru"], "cell": [[4.682946, 5.046903, 0.0], [-4.682946, 5.046903, 0.0], [0.0, -1.429956, 23.09771]], "positions": [[1.94075, 5.601433, 18.013859], [-1.932072, 3.079151, 18.01197], [-0.403551, -0.152234, 19.08768], [0.413934, 2.370735, 19.08669], [1.952826, 4.171995, 20.269545], [-1.942485, 1.649006, 20.26999], [-0.385152, 3.452394, 21.389265], [0.394896, 0.92895, 21.389272], [-2.727832, 2.714515, 22.550783], [2.737584, 5.238559, 22.551346], [-0.386547, 8.482094, 0.576774], [0.396134, 5.958802, 0.576054], [1.956321, 2.697301, 1.738112], [-1.94671, 5.219955, 1.738549], [-0.389304, 7.025677, 2.857154], [-4.28352, 4.501696, 2.857794], [-2.743298, 6.302021, 4.041089], [2.755021, 3.779827, 4.039617], [-0.39815, 5.593176, 5.114067], [0.405784, 8.117327, 5.118268], [-0.40211, 6.328613, 16.763287], [0.414266, 3.805656, 16.758993], [1.948874, 5.591514, 15.511513], [2.749481, 3.064815, 15.50179], [-0.403127, 4.891491, 14.437334], [0.413296, 2.360293, 14.439241], [1.951975, 4.155243, 13.253112], [-1.943678, 1.631717, 13.24229], [-0.404455, 3.449379, 12.145495], [0.388177, 5.967232, 12.144666], [1.968612, 2.682584, 10.969291], [2.734687, 5.220243, 10.977486], [-0.386319, 1.981151, 9.871809], [0.393944, 4.507478, 9.874404], [1.937134, 6.309481, 8.687973], [2.756906, 3.788021, 8.700294], [-0.395772, 5.592863, 7.615569], [0.411478, 3.071865, 7.610568], [1.94244, 4.865803, 6.36717], [-1.927828, 7.384621, 6.367966], [-2.739848, 5.601914, 18.010469], [2.751602, 3.07808, 18.011625], [-0.403601, 4.894183, 19.08817], [0.413184, 7.418727, 19.087358], [-2.73103, 4.172721, 20.270007], [-1.942744, 6.695823, 20.269997], [4.297971, 3.452279, 21.389548], [0.395111, 5.975148, 21.389553], [1.955224, 2.714863, 22.551172], [-1.945335, 5.238182, 22.550924], [-0.386403, 3.43479, 0.576048], [0.395901, 0.911841, 0.577223], [1.956275, 7.744657, 1.738584], [2.735985, 5.220902, 1.738486], [-0.389884, 1.979116, 2.858267], [0.398714, 4.501466, 2.857427], [1.93697, 6.302761, 4.041426], [-1.92758, 3.779173, 4.038891], [-0.399976, 0.548284, 5.114515], [0.411441, 3.07148, 5.112593], [-0.404088, 1.284864, 16.760314], [-4.271128, 3.805588, 16.7609], [-2.742622, 5.593156, 15.510634], [-1.931739, 3.071608, 15.508488], [-0.406014, -0.159483, 14.438207], [0.419444, 7.410956, 14.442337], [-2.715894, 4.152774, 13.235784], [-1.937636, 6.678461, 13.245057], [-0.383429, 8.497739, 12.146672], [0.404983, 0.919985, 12.143313], [-2.718529, 2.707753, 10.985989], [-1.94364, 5.218453, 10.976471], [-0.407508, 7.027779, 9.87004], [-4.274118, 4.509795, 9.878028], [-2.735659, 6.317244, 8.700897], [-1.92496, 3.788795, 8.693509], [-0.395726, 0.547339, 7.615634], [0.410451, 8.122149, 7.614746], [-2.744578, 4.863699, 6.365767], [-1.925309, 2.346661, 6.380376]]}}, {"cell": "clean Σ7(0001) twist boundary", "k_mesh": [5, 5, 1], "energy_eV": -494812.4085025816, "stress_GPa": [[0.6578, 0.0154, 0.0758], [0.0154, 0.58, 0.4806], [0.0758, 0.4806, -0.583]], "total_site_moment_bohr_magnetons": 0.0, "start_made_by": "relaxation in the learned potential PET-OMat", "start_angstrom": {"symbols": ["Ru", "Ru", "Ru", "Ru", "Ru", "Ru", "Ru", "Ru", "Ru", "Ru", "Ru", "Ru", "Ru", "Ru", "Ru", "Ru", "Ru", "Ru", "Ru", "Ru", "Ru", "Ru", "Ru", "Ru", "Ru", "Ru", "Ru", "Ru", "Ru", "Ru", "Ru", "Ru", "Ru", "Ru", "Ru", "Ru", "Ru", "Ru", "Ru", "Ru", "Ru", "Ru", "Ru", "Ru", "Ru", "Ru", "Ru", "Ru", "Ru", "Ru", "Ru", "Ru", "Ru", "Ru", "Ru", "Ru", "Ru", "Ru", "Ru", "Ru", "Ru", "Ru", "Ru", "Ru", "Ru", "Ru", "Ru", "Ru", "Ru", "Ru", "Ru", "Ru", "Ru", "Ru", "Ru", "Ru", "Ru", "Ru", "Ru", "Ru", "Ru", "Ru", "Ru", "Ru"], "cell": [[6.75925, 2.341473, 0.0], [1.35185, 7.024419, 0.0], [0.225308, 2.809767, 25.827049]], "positions": [[0.902868, 3.211576, 22.634739], [6.273424, 4.771866, 20.570507], [2.272997, 5.568204, 22.641307], [0.995891, 4.755861, 20.528429], [3.634771, 7.895809, 22.659712], [2.262351, 7.191777, 20.583], [4.953037, 10.230827, 22.644286], [3.587868, 9.466134, 20.482817], [4.951775, 5.563034, 22.679891], [3.578474, 4.743721, 20.551294], [6.321469, 7.865378, 22.657082], [4.992962, 7.099325, 20.512741], [7.659033, 10.244788, 22.645814], [6.302421, 9.418321, 20.603267], [0.686711, 0.401295, 1.081702], [7.665914, 11.79725, 24.779835], [2.037118, 2.747386, 1.080806], [0.915997, 4.772589, 24.774962], [3.38613, 5.085299, 1.077103], [2.259016, 7.119687, 24.779676], [4.741876, 7.427949, 1.081066], [3.609691, 9.457248, 24.762253], [4.742724, 2.742212, 1.099537], [3.611227, 4.769961, 24.778631], [6.094287, 5.078427, 1.082655], [4.96678, 7.113478, 24.78574], [7.437415, 7.425723, 1.085965], [6.316775, 9.451075, 24.780367], [2.073836, 7.429092, 5.292091], [7.447708, 8.988986, 3.225661], [2.058842, 2.777042, 5.256673], [0.695641, 1.953935, 3.215358], [3.355308, 5.101786, 5.345286], [2.030174, 4.332796, 3.208727], [4.771797, 7.448068, 5.310386], [3.399852, 6.637977, 3.18046], [4.764372, 2.740607, 5.386003], [3.401707, 1.964692, 3.215275], [6.095573, 5.000514, 5.281654], [4.718445, 4.304192, 3.206577], [7.356886, 7.44464, 5.325313], [6.078654, 6.628881, 3.219114], [1.527866, 5.028132, 16.110754], [6.664718, 7.181141, 18.223745], [4.035603, 4.066397, 16.116173], [2.498455, 3.848061, 18.25843], [7.931295, 10.066205, 16.132493], [6.378504, 9.893301, 18.171444], [3.668701, 6.715937, 16.137154], [2.118374, 6.446765, 18.192878], [6.184978, 5.710265, 16.138042], [4.672639, 5.524188, 18.300774], [3.288831, 9.412189, 16.096887], [0.430285, 2.116533, 18.216664], [5.777623, 8.407314, 16.131516], [4.251338, 8.155354, 18.227038], [1.547048, 5.052375, 11.862162], [6.749485, 7.171768, 13.999498], [4.0543, 4.053639, 11.860983], [2.508498, 3.827598, 13.985798], [7.913766, 10.072383, 11.869683], [6.371462, 9.851587, 13.999765], [3.662779, 6.722991, 11.852136], [2.12053, 6.497933, 13.99763], [6.176185, 5.726581, 11.863688], [4.634583, 5.501326, 14.008517], [1.924368, 2.37216, 11.861516], [0.383234, 2.151433, 13.992624], [5.788143, 8.395804, 11.874574], [4.242523, 8.169536, 14.001038], [1.635983, 5.043784, 7.643166], [6.769664, 7.19568, 9.746989], [4.04586, 4.058929, 7.639888], [2.518893, 3.815795, 9.731402], [7.87046, 10.105978, 7.635613], [5.010824, 2.811502, 9.765272], [3.630803, 6.701983, 7.554616], [2.112703, 6.516207, 9.725546], [6.170389, 5.782035, 7.66414], [4.627182, 5.50647, 9.725727], [1.912656, 2.330351, 7.690208], [0.361871, 2.15711, 9.729363], [5.796156, 8.373907, 7.608014], [4.259148, 8.157594, 9.742872]]}, "relaxed_by_dft_angstrom": {"symbols": ["Ru", "Ru", "Ru", "Ru", "Ru", "Ru", "Ru", "Ru", "Ru", "Ru", "Ru", "Ru", "Ru", "Ru", "Ru", "Ru", "Ru", "Ru", "Ru", "Ru", "Ru", "Ru", "Ru", "Ru", "Ru", "Ru", "Ru", "Ru", "Ru", "Ru", "Ru", "Ru", "Ru", "Ru", "Ru", "Ru", "Ru", "Ru", "Ru", "Ru", "Ru", "Ru", "Ru", "Ru", "Ru", "Ru", "Ru", "Ru", "Ru", "Ru", "Ru", "Ru", "Ru", "Ru", "Ru", "Ru", "Ru", "Ru", "Ru", "Ru", "Ru", "Ru", "Ru", "Ru", "Ru", "Ru", "Ru", "Ru", "Ru", "Ru", "Ru", "Ru", "Ru", "Ru", "Ru", "Ru", "Ru", "Ru", "Ru", "Ru", "Ru", "Ru", "Ru", "Ru"], "cell": [[6.75925, 2.341473, 0.0], [1.35185, 7.024419, 0.0], [0.225308, 2.809767, 25.827049]], "positions": [[0.908792, 3.205476, 22.630252], [6.289533, 4.764894, 20.567296], [2.272858, 5.557547, 22.635755], [0.986373, 4.737231, 20.539075], [3.629604, 7.889319, 22.662644], [2.272736, 7.161603, 20.574546], [4.957556, 10.221301, 22.638516], [3.597254, 9.46409, 20.501941], [4.958827, 5.553173, 22.67764], [3.583399, 4.739599, 20.54551], [6.322589, 7.866634, 22.65319], [4.987436, 7.086538, 20.51908], [7.662405, 10.235023, 22.640287], [6.300674, 9.409823, 20.586335], [0.688528, 0.401273, 1.095444], [7.66629, 11.79822, 24.766783], [2.039298, 2.750667, 1.087625], [0.918363, 4.769259, 24.771678], [3.388663, 5.08893, 1.098839], [2.262864, 7.117142, 24.771539], [4.740085, 7.43395, 1.097937], [3.609862, 9.453592, 24.751876], [4.745325, 2.746498, 1.110454], [3.615456, 4.765013, 24.762643], [6.093595, 5.081548, 1.091955], [4.967098, 7.110065, 24.763826], [7.437149, 7.429977, 1.088748], [6.317033, 9.448626, 24.774463], [2.062757, 7.436791, 5.297872], [7.445714, 8.995305, 3.231039], [2.064392, 2.788939, 5.275507], [0.695929, 1.963811, 3.220875], [3.366294, 5.114991, 5.339251], [2.032436, 4.332841, 3.21257], [4.76922, 7.453279, 5.315918], [3.395908, 6.647746, 3.182224], [4.759841, 2.743291, 5.36512], [3.399234, 1.97564, 3.221279], [6.088373, 5.031912, 5.288662], [4.727035, 4.310366, 3.203161], [7.369325, 7.462649, 5.316503], [6.082201, 6.64078, 3.224191], [1.530126, 5.043136, 16.115482], [6.673588, 7.184978, 18.225622], [4.039669, 4.070057, 16.118487], [2.489797, 3.851593, 18.252466], [7.925754, 10.073951, 16.134712], [6.375124, 9.906801, 18.189666], [3.66809, 6.725406, 16.140739], [2.125283, 6.468551, 18.201953], [6.18271, 5.722132, 16.143165], [4.661313, 5.544233, 18.273199], [3.285354, 9.416169, 16.100107], [0.416734, 2.141605, 18.21412], [5.780229, 8.416187, 16.133762], [4.257736, 8.169572, 18.232619], [1.549224, 5.049625, 11.85374], [6.744457, 7.173854, 14.006943], [4.054473, 4.050647, 11.844917], [2.507241, 3.82872, 14.003605], [7.910844, 10.067573, 11.860994], [6.368734, 9.854477, 14.011397], [3.661501, 6.720672, 11.840802], [2.120823, 6.497823, 14.005657], [6.172593, 5.725614, 11.855891], [4.633011, 5.502563, 14.019895], [1.923936, 2.368489, 11.849815], [0.383732, 2.155296, 13.99988], [5.786143, 8.393932, 11.855855], [4.23963, 8.171379, 14.016644], [1.622238, 5.03875, 7.640122], [6.764555, 7.179211, 9.741753], [4.036976, 4.044691, 7.632622], [2.513121, 3.805672, 9.728886], [7.878681, 10.081303, 7.640669], [5.010843, 2.807336, 9.762901], [3.637635, 6.68282, 7.584277], [2.112224, 6.502581, 9.719521], [6.159208, 5.759993, 7.656279], [4.624528, 5.495915, 9.721134], [1.912095, 2.314523, 7.671173], [0.364678, 2.149043, 9.725783], [5.803502, 8.370088, 7.613211], [4.252063, 8.153317, 9.739669]]}}, {"cell": "Σ7(0001) twist boundary with one Co", "site": "in place of one Ru, with the grains slid, 10 neighbours at 2.40–2.75 Å and the next at 3.43, +1.7 µB", "energy_from_the_grain_eV": -0.309, "dft_version": "0.2.0", "k_mesh": [5, 5, 1], "energy_eV": -494052.9296906121, "stress_GPa": [[1.2307, 0.0299, 0.0335], [0.0299, 1.1253, 0.3515], [0.0335, 0.3515, 0.2053]], "total_site_moment_bohr_magnetons": 1.79, "start_made_by": "relaxation in the learned potential PET-OMat", "start_angstrom": {"symbols": ["Ru", "Ru", "Ru", "Ru", "Ru", "Ru", "Ru", "Co", "Ru", "Ru", "Ru", "Ru", "Ru", "Ru", "Ru", "Ru", "Ru", "Ru", "Ru", "Ru", "Ru", "Ru", "Ru", "Ru", "Ru", "Ru", "Ru", "Ru", "Ru", "Ru", "Ru", "Ru", "Ru", "Ru", "Ru", "Ru", "Ru", "Ru", "Ru", "Ru", "Ru", "Ru", "Ru", "Ru", "Ru", "Ru", "Ru", "Ru", "Ru", "Ru", "Ru", "Ru", "Ru", "Ru", "Ru", "Ru", "Ru", "Ru", "Ru", "Ru", "Ru", "Ru", "Ru", "Ru", "Ru", "Ru", "Ru", "Ru", "Ru", "Ru", "Ru", "Ru", "Ru", "Ru", "Ru", "Ru", "Ru", "Ru", "Ru", "Ru", "Ru", "Ru", "Ru", "Ru"], "cell": [[6.75925, 2.341473, 0.0], [1.35185, 7.024419, 0.0], [0.225308, 2.809767, 25.827049]], "positions": [[1.038024, 3.805815, 22.634348], [6.450255, 5.371081, 20.507577], [2.366744, 6.155168, 22.657208], [0.981192, 5.313595, 20.557877], [3.735949, 8.49666, 22.637212], [2.443124, 7.677314, 20.516241], [5.078688, 10.840411, 22.632794], [3.739099, 10.053266, 20.676164], [5.091626, 6.156092, 22.624095], [3.711776, 5.376775, 20.552395], [6.446159, 8.524735, 22.635769], [5.129996, 7.708893, 20.525667], [7.81377, 10.831997, 22.644254], [6.419932, 10.133584, 20.54275], [0.8068, 1.016066, 1.093756], [7.789476, 12.410591, 24.742043], [2.163277, 3.355483, 1.099446], [1.029798, 5.378002, 24.769271], [3.515807, 5.694402, 1.099473], [2.393114, 7.721764, 24.766205], [4.85407, 8.046999, 1.096604], [3.73532, 10.061345, 24.765786], [4.866691, 3.361927, 1.086237], [3.73765, 5.381135, 24.749881], [6.212847, 5.704761, 1.086556], [5.090343, 7.723623, 24.74018], [7.565916, 8.042141, 1.073436], [6.437246, 10.071189, 24.766263], [2.159479, 8.054069, 5.314677], [7.566109, 9.59349, 3.185404], [2.187714, 3.337335, 5.415601], [0.813784, 2.589557, 3.225703], [3.518168, 5.655517, 5.254238], [2.14013, 4.907804, 3.20749], [4.767893, 8.06892, 5.313881], [3.49058, 7.259929, 3.218023], [4.908399, 3.374501, 5.288741], [3.51784, 2.594746, 3.22822], [6.233763, 5.777868, 5.28648], [4.889541, 4.917736, 3.213406], [7.559759, 8.042061, 5.334938], [6.212302, 7.297399, 3.205909], [1.424228, 4.469071, 16.163099], [6.652999, 6.615691, 18.255978], [3.941993, 3.432308, 16.167476], [2.377838, 3.232972, 18.245634], [7.790723, 9.463243, 16.152906], [6.248115, 9.19567, 18.246593], [3.559156, 6.108228, 16.141445], [2.054151, 5.957263, 18.296153], [6.062382, 5.139678, 16.121871], [4.555017, 4.857193, 18.205496], [3.145488, 8.804635, 16.164143], [0.230181, 1.569751, 18.248616], [5.659906, 7.780443, 16.122597], [4.053394, 7.57427, 18.231114], [1.425713, 4.444585, 11.869327], [6.638352, 6.56547, 14.012855], [3.933469, 3.434922, 11.863997], [2.388209, 3.219796, 14.034307], [7.79104, 9.454933, 11.855861], [6.247144, 9.237443, 14.027584], [3.546837, 6.116603, 11.867019], [2.004233, 5.891895, 14.030426], [6.052124, 5.105011, 11.868143], [4.511393, 4.882029, 14.019335], [1.809204, 1.760959, 11.875298], [0.26394, 1.545014, 14.027966], [5.675631, 7.782974, 11.853621], [4.117377, 7.568331, 14.027759], [1.391842, 4.465977, 7.641763], [6.640409, 6.525395, 9.733719], [3.892629, 3.443169, 7.65293], [2.371036, 3.201337, 9.774772], [7.780573, 9.43831, 7.569179], [4.896581, 2.213075, 9.730071], [3.548004, 6.138612, 7.723334], [1.992368, 5.886267, 9.735398], [6.016177, 5.017148, 7.6702], [4.49603, 4.874662, 9.737077], [1.842111, 1.751653, 7.589552], [0.287095, 1.525428, 9.749218], [5.770769, 7.769167, 7.63826], [4.135288, 7.585172, 9.747217]]}, "relaxed_by_dft_angstrom": {"symbols": ["Ru", "Ru", "Ru", "Ru", "Ru", "Ru", "Ru", "Co", "Ru", "Ru", "Ru", "Ru", "Ru", "Ru", "Ru", "Ru", "Ru", "Ru", "Ru", "Ru", "Ru", "Ru", "Ru", "Ru", "Ru", "Ru", "Ru", "Ru", "Ru", "Ru", "Ru", "Ru", "Ru", "Ru", "Ru", "Ru", "Ru", "Ru", "Ru", "Ru", "Ru", "Ru", "Ru", "Ru", "Ru", "Ru", "Ru", "Ru", "Ru", "Ru", "Ru", "Ru", "Ru", "Ru", "Ru", "Ru", "Ru", "Ru", "Ru", "Ru", "Ru", "Ru", "Ru", "Ru", "Ru", "Ru", "Ru", "Ru", "Ru", "Ru", "Ru", "Ru", "Ru", "Ru", "Ru", "Ru", "Ru", "Ru", "Ru", "Ru", "Ru", "Ru", "Ru", "Ru"], "cell": [[6.75925, 2.341473, 0.0], [1.35185, 7.024419, 0.0], [0.225308, 2.809767, 25.827049]], "positions": [[1.03089, 3.790574, 22.645413], [6.413781, 5.361392, 20.507771], [2.370158, 6.140547, 22.66682], [0.992463, 5.334048, 20.544977], [3.736177, 8.479512, 22.639824], [2.402485, 7.66864, 20.524697], [5.076484, 10.824113, 22.645292], [3.723185, 10.01778, 20.63142], [5.085326, 6.14298, 22.627284], [3.72342, 5.359582, 20.56477], [6.440098, 8.497453, 22.635212], [5.14122, 7.663906, 20.531709], [7.807674, 10.82232, 22.656587], [6.441876, 10.09227, 20.560742], [0.801562, 1.003997, 1.096532], [7.784331, 12.388536, 24.749524], [2.159111, 3.338917, 1.103695], [1.026146, 5.362304, 24.762282], [3.509943, 5.675271, 1.088355], [2.385279, 7.702611, 24.760849], [4.853124, 8.026487, 1.088307], [3.733279, 10.045328, 24.770091], [4.862224, 3.339851, 1.094243], [3.730318, 5.370079, 24.762427], [6.213664, 5.688343, 1.08338], [5.090434, 7.706527, 24.767023], [7.56641, 8.023942, 1.092364], [6.439831, 10.054529, 24.768662], [2.169914, 8.037342, 5.316536], [7.566213, 9.578189, 3.184012], [2.168532, 3.314341, 5.368886], [0.810538, 2.567364, 3.228336], [3.501053, 5.633041, 5.281196], [2.142122, 4.897024, 3.20691], [4.780932, 8.054908, 5.313174], [3.495566, 7.235372, 3.219906], [4.896205, 3.349801, 5.306975], [3.513008, 2.56511, 3.229553], [6.242823, 5.725103, 5.287799], [4.873934, 4.899661, 3.224285], [7.542846, 8.02255, 5.341418], [6.207128, 7.264674, 3.209129], [1.425591, 4.475964, 16.152934], [6.635062, 6.632169, 18.254548], [3.939291, 3.455862, 16.163519], [2.389114, 3.269172, 18.247932], [7.799938, 9.480247, 16.149454], [6.267845, 9.22089, 18.218049], [3.560551, 6.130081, 16.144672], [2.038103, 5.975763, 18.274399], [6.064949, 5.147524, 16.116077], [4.561673, 4.885716, 18.229815], [3.153914, 8.826362, 16.154889], [0.258688, 1.558048, 18.241527], [5.664778, 7.79779, 16.121881], [4.05666, 7.588961, 18.229753], [1.427381, 4.462221, 11.859175], [6.644744, 6.582151, 14.017594], [3.932852, 3.451761, 11.869717], [2.391667, 3.237811, 14.022686], [7.795694, 9.475767, 11.850443], [6.252638, 9.252828, 14.020523], [3.548068, 6.136318, 11.868378], [2.005804, 5.910136, 14.031347], [6.058509, 5.119523, 11.861112], [4.516228, 4.901478, 14.012431], [1.810505, 1.781821, 11.866324], [0.264391, 1.559899, 14.029989], [5.683813, 7.79956, 11.863246], [4.119455, 7.584675, 14.018175], [1.403848, 4.471135, 7.636633], [6.64564, 6.556728, 9.735769], [3.913031, 3.462902, 7.656689], [2.382529, 3.225441, 9.772066], [7.774055, 9.461102, 7.591534], [4.898137, 2.227945, 9.726141], [3.537679, 6.169572, 7.673241], [1.997041, 5.910563, 9.734512], [6.039179, 5.059198, 7.668086], [4.501248, 4.901456, 9.735563], [1.841205, 1.782013, 7.617841], [0.279556, 1.54718, 9.748517], [5.758066, 7.794219, 7.639187], [4.14047, 7.595227, 9.746769]]}}, {"cell": "Σ7(0001) twist boundary with one Co", "site": "in place of one Ru, 0.1 Å from site 8, 10 neighbours at 2.42–2.75 Å and the next at 3.28, +1.8 µB", "energy_from_the_grain_eV": -0.293, "dft_version": "0.2.0", "k_mesh": [5, 5, 1], "energy_eV": -494052.9147486242, "stress_GPa": [[1.208, 0.0081, 0.2784], [0.0081, 1.1585, 0.3444], [0.2784, 0.3444, 0.1376]], "total_site_moment_bohr_magnetons": 1.87, "start_made_by": "relaxation in the learned potential PET-OMat", "start_angstrom": {"symbols": ["Ru", "Ru", "Ru", "Ru", "Ru", "Ru", "Ru", "Ru", "Ru", "Ru", "Ru", "Ru", "Ru", "Ru", "Ru", "Ru", "Ru", "Ru", "Ru", "Ru", "Ru", "Ru", "Ru", "Ru", "Ru", "Ru", "Ru", "Ru", "Ru", "Ru", "Ru", "Ru", "Ru", "Ru", "Ru", "Ru", "Ru", "Ru", "Ru", "Ru", "Ru", "Ru", "Ru", "Ru", "Ru", "Ru", "Ru", "Ru", "Ru", "Co", "Ru", "Ru", "Ru", "Ru", "Ru", "Ru", "Ru", "Ru", "Ru", "Ru", "Ru", "Ru", "Ru", "Ru", "Ru", "Ru", "Ru", "Ru", "Ru", "Ru", "Ru", "Ru", "Ru", "Ru", "Ru", "Ru", "Ru", "Ru", "Ru", "Ru", "Ru", "Ru", "Ru", "Ru"], "cell": [[6.75925, 2.341473, 0.0], [1.35185, 7.024419, 0.0], [0.225308, 2.809767, 25.827049]], "positions": [[0.883744, 3.072989, 22.635368], [6.252584, 4.625135, 20.557993], [2.258709, 5.431836, 22.622062], [0.966065, 4.601062, 20.5671], [3.598254, 7.768527, 22.639209], [2.260492, 6.99314, 20.519875], [4.946057, 10.09589, 22.632229], [3.573645, 9.375227, 20.499743], [4.947759, 5.4331, 22.675854], [3.589727, 4.626283, 20.538583], [6.304743, 7.745717, 22.662516], [4.957868, 6.995961, 20.529283], [7.649232, 10.097974, 22.615186], [6.274963, 9.264123, 20.563519], [0.673099, 0.279396, 1.099534], [7.65006, 11.67009, 24.765016], [2.025191, 2.629478, 1.087074], [0.904021, 4.645807, 24.772064], [3.37128, 4.971085, 1.100578], [2.24643, 6.994191, 24.76786], [4.725983, 7.315208, 1.094785], [3.593184, 9.329831, 24.748683], [4.729621, 2.629906, 1.107184], [3.600136, 4.644053, 24.756304], [6.077667, 4.962399, 1.090697], [4.945223, 6.990795, 24.759733], [7.42407, 7.309518, 1.090003], [6.30335, 9.327903, 24.767043], [2.033492, 7.307588, 5.314837], [7.426981, 8.87614, 3.234672], [2.041037, 2.65279, 5.271885], [0.671741, 1.842369, 3.222886], [3.336054, 5.022948, 5.331872], [2.01633, 4.210614, 3.222786], [4.777294, 7.348168, 5.329355], [3.388147, 6.540224, 3.19308], [4.748841, 2.659893, 5.350468], [3.390972, 1.857269, 3.221529], [6.079066, 4.916778, 5.31284], [4.716283, 4.203152, 3.207033], [7.38157, 7.332568, 5.324377], [6.071133, 6.52252, 3.215107], [1.560358, 5.188639, 16.153949], [6.718087, 7.310202, 18.263699], [4.057581, 4.189838, 16.138018], [2.490721, 3.969985, 18.265162], [7.947306, 10.195132, 16.14598], [6.425475, 10.049577, 18.225408], [3.681354, 6.850784, 16.151485], [2.154563, 6.626018, 18.137652], [6.202382, 5.855966, 16.164168], [4.65961, 5.660323, 18.268704], [3.310767, 9.533627, 16.116587], [0.425306, 2.269655, 18.216173], [5.810101, 8.548492, 16.156018], [4.279649, 8.269017, 18.245995], [1.567873, 5.17128, 11.871737], [6.769045, 7.298788, 14.032415], [4.075369, 4.169746, 11.858544], [2.524574, 3.95441, 14.024462], [7.930179, 10.191308, 11.876805], [6.389277, 9.979129, 14.028251], [3.683108, 6.840987, 11.857927], [2.141775, 6.622022, 14.020574], [6.192561, 5.847432, 11.867421], [4.653989, 5.625653, 14.039119], [1.945225, 2.491878, 11.867584], [0.404013, 2.282535, 14.022231], [5.805949, 8.513525, 11.868799], [4.26536, 8.294046, 14.031481], [1.632552, 5.166191, 7.652004], [6.785101, 7.289192, 9.752671], [4.075522, 4.140988, 7.638965], [2.534533, 3.935928, 9.743197], [7.892778, 10.209306, 7.636576], [5.034973, 2.91958, 9.767798], [3.658338, 6.789359, 7.616915], [2.126897, 6.62401, 9.743123], [6.178181, 5.871771, 7.63377], [4.647756, 5.610494, 9.729992], [1.937851, 2.459178, 7.690122], [0.38263, 2.270332, 9.740243], [5.797604, 8.45655, 7.637152], [4.262812, 8.268785, 9.745321]]}, "relaxed_by_dft_angstrom": {"symbols": ["Ru", "Ru", "Ru", "Ru", "Ru", "Ru", "Ru", "Ru", "Ru", "Ru", "Ru", "Ru", "Ru", "Ru", "Ru", "Ru", "Ru", "Ru", "Ru", "Ru", "Ru", "Ru", "Ru", "Ru", "Ru", "Ru", "Ru", "Ru", "Ru", "Ru", "Ru", "Ru", "Ru", "Ru", "Ru", "Ru", "Ru", "Ru", "Ru", "Ru", "Ru", "Ru", "Ru", "Ru", "Ru", "Ru", "Ru", "Ru", "Ru", "Co", "Ru", "Ru", "Ru", "Ru", "Ru", "Ru", "Ru", "Ru", "Ru", "Ru", "Ru", "Ru", "Ru", "Ru", "Ru", "Ru", "Ru", "Ru", "Ru", "Ru", "Ru", "Ru", "Ru", "Ru", "Ru", "Ru", "Ru", "Ru", "Ru", "Ru", "Ru", "Ru", "Ru", "Ru"], "cell": [[6.75925, 2.341473, 0.0], [1.35185, 7.024419, 0.0], [0.225308, 2.809767, 25.827049]], "positions": [[0.892877, 3.104527, 22.637144], [6.262853, 4.660439, 20.567375], [2.263394, 5.457178, 22.626491], [0.974457, 4.638051, 20.546962], [3.610294, 7.79084, 22.643035], [2.262731, 7.044899, 20.538496], [4.94813, 10.122138, 22.636192], [3.586665, 9.39832, 20.500725], [4.95, 5.454874, 22.678262], [3.58542, 4.641245, 20.545522], [6.309646, 7.768108, 22.660175], [4.971384, 7.019062, 20.525221], [7.653647, 10.125027, 22.62163], [6.278021, 9.306047, 20.577676], [0.680824, 0.294057, 1.097727], [7.656555, 11.689292, 24.765446], [2.031024, 2.643271, 1.086356], [0.907924, 4.665505, 24.769532], [3.378678, 4.983562, 1.098585], [2.252212, 7.013713, 24.772599], [4.733957, 7.326741, 1.096667], [3.599926, 9.347732, 24.750159], [4.736943, 2.642839, 1.109586], [3.604219, 4.664088, 24.761428], [6.084786, 4.975632, 1.094309], [4.953288, 7.008815, 24.762883], [7.430141, 7.322724, 1.089798], [6.310303, 9.346543, 24.768952], [2.046723, 7.324829, 5.308583], [7.437732, 8.88837, 3.235814], [2.05349, 2.665436, 5.273251], [0.686252, 1.85485, 3.220822], [3.356565, 5.025629, 5.335306], [2.027448, 4.222241, 3.220838], [4.78137, 7.347058, 5.322498], [3.393923, 6.545644, 3.189557], [4.768243, 2.663502, 5.361164], [3.396552, 1.86655, 3.216754], [6.087634, 4.923869, 5.304948], [4.722726, 4.210299, 3.209569], [7.387384, 7.348544, 5.317706], [6.079947, 6.534391, 3.216047], [1.553904, 5.157703, 16.140034], [6.691541, 7.270343, 18.248772], [4.048963, 4.172698, 16.134783], [2.502467, 3.9328, 18.263094], [7.9423, 10.170129, 16.139272], [6.40058, 10.011639, 18.212291], [3.676276, 6.830367, 16.145833], [2.141053, 6.571575, 18.171498], [6.197162, 5.828457, 16.156403], [4.683945, 5.624524, 18.28993], [3.304323, 9.509669, 16.116939], [0.416224, 2.245602, 18.216651], [5.804437, 8.522481, 16.152094], [4.284864, 8.268596, 18.24947], [1.559089, 5.158837, 11.867911], [6.762152, 7.279375, 14.023642], [4.068544, 4.155313, 11.865126], [2.519116, 3.932337, 14.016883], [7.924086, 10.176361, 11.872549], [6.382016, 9.962887, 14.024762], [3.674153, 6.825843, 11.855508], [2.135357, 6.60501, 14.023714], [6.185362, 5.833, 11.864359], [4.64835, 5.606405, 14.035282], [1.93592, 2.477092, 11.870132], [0.398584, 2.262774, 14.016789], [5.798261, 8.500664, 11.872881], [4.260993, 8.275891, 14.02436], [1.61681, 5.155083, 7.655963], [6.775276, 7.283566, 9.751116], [4.061231, 4.142673, 7.651116], [2.524318, 3.920259, 9.742759], [7.876907, 10.195965, 7.633613], [5.023757, 2.910669, 9.767195], [3.651927, 6.784498, 7.598809], [2.119687, 6.615021, 9.746859], [6.163605, 5.864667, 7.654068], [4.636739, 5.601166, 9.729044], [1.923201, 2.446686, 7.685163], [0.373682, 2.256011, 9.738234], [5.793259, 8.450396, 7.630797], [4.254476, 8.259789, 9.744518]]}}, {"cell": "Σ7(0001) twist boundary with one Co", "site": "in place of one Ru, 0.0 Å from site 4, 11 neighbours at 2.58–2.77 Å and the next at 3.21, +1.9 µB", "energy_from_the_grain_eV": -0.257, "dft_version": "0.2.0", "k_mesh": [5, 5, 1], "energy_eV": -494052.87791886687, "stress_GPa": [[1.327, 0.0294, 0.0943], [0.0294, 0.9839, 0.3802], [0.0943, 0.3802, 0.1408]], "total_site_moment_bohr_magnetons": 2.34, "start_made_by": "relaxation in the learned potential PET-OMat", "start_angstrom": {"symbols": ["Ru", "Ru", "Ru", "Ru", "Ru", "Ru", "Ru", "Ru", "Ru", "Co", "Ru", "Ru", "Ru", "Ru", "Ru", "Ru", "Ru", "Ru", "Ru", "Ru", "Ru", "Ru", "Ru", "Ru", "Ru", "Ru", "Ru", "Ru", "Ru", "Ru", "Ru", "Ru", "Ru", "Ru", "Ru", "Ru", "Ru", "Ru", "Ru", "Ru", "Ru", "Ru", "Ru", "Ru", "Ru", "Ru", "Ru", "Ru", "Ru", "Ru", "Ru", "Ru", "Ru", "Ru", "Ru", "Ru", "Ru", "Ru", "Ru", "Ru", "Ru", "Ru", "Ru", "Ru", "Ru", "Ru", "Ru", "Ru", "Ru", "Ru", "Ru", "Ru", "Ru", "Ru", "Ru", "Ru", "Ru", "Ru", "Ru", "Ru", "Ru", "Ru", "Ru", "Ru"], "cell": [[6.75925, 2.341473, 0.0], [1.35185, 7.024419, 0.0], [0.225308, 2.809767, 25.827049]], "positions": [[0.917896, 3.236966, 22.625189], [6.279201, 4.784789, 20.568616], [2.298016, 5.581207, 22.627894], [1.025192, 4.778326, 20.526799], [3.641199, 7.912951, 22.661946], [2.294867, 7.19737, 20.561559], [4.956621, 10.266503, 22.626919], [3.596681, 9.492975, 20.51112], [4.952699, 5.570331, 22.66538], [3.599422, 4.765271, 20.576739], [6.336873, 7.893797, 22.647302], [5.008139, 7.098374, 20.52722], [7.670835, 10.257156, 22.633731], [6.289671, 9.441099, 20.587662], [0.6959, 0.427181, 1.089576], [7.673143, 11.825315, 24.758146], [2.046543, 2.776523, 1.086154], [0.928801, 4.797893, 24.765553], [3.396505, 5.113869, 1.094039], [2.270222, 7.141673, 24.764836], [4.747091, 7.458989, 1.096557], [3.619467, 9.479926, 24.745286], [4.753366, 2.771242, 1.107819], [3.623393, 4.790844, 24.761489], [6.101455, 5.107211, 1.089294], [4.978784, 7.133549, 24.757279], [7.444191, 7.455663, 1.083434], [6.321902, 9.475555, 24.766299], [2.071528, 7.463657, 5.300949], [7.454151, 9.020726, 3.230293], [2.071311, 2.815102, 5.283199], [0.704752, 1.989295, 3.221529], [3.376408, 5.133334, 5.341691], [2.039806, 4.357256, 3.211036], [4.77169, 7.474396, 5.317013], [3.400471, 6.670864, 3.180433], [4.766115, 2.760901, 5.370052], [3.404693, 2.000891, 3.223245], [6.093237, 5.061684, 5.285485], [4.734265, 4.333328, 3.202009], [7.373601, 7.488601, 5.314982], [6.088547, 6.666974, 3.224148], [1.528231, 5.014779, 16.130409], [6.668654, 7.15535, 18.240623], [4.036254, 4.047633, 16.133714], [2.512683, 3.843405, 18.291458], [7.92417, 10.046567, 16.145721], [6.372138, 9.878324, 18.196115], [3.662161, 6.697726, 16.157207], [2.113492, 6.440405, 18.221519], [6.17227, 5.695979, 16.165437], [4.644444, 5.50501, 18.307935], [3.282871, 9.399585, 16.129479], [0.406139, 2.113339, 18.228152], [5.775031, 8.386317, 16.14826], [4.248484, 8.140716, 18.248436], [1.545673, 5.02567, 11.864772], [6.740828, 7.147404, 14.02099], [4.050512, 4.027359, 11.856853], [2.503234, 3.803397, 14.018014], [7.9078, 10.04359, 11.872581], [6.364097, 9.829966, 14.025245], [3.658118, 6.697857, 11.852085], [2.117574, 6.472471, 14.021033], [6.169338, 5.701782, 11.868233], [4.629318, 5.47851, 14.032915], [1.920546, 2.344528, 11.861986], [0.38101, 2.132045, 14.0154], [5.783023, 8.370265, 11.868371], [4.233869, 8.147922, 14.033594], [1.620278, 5.015079, 7.643003], [6.761732, 7.157264, 9.74998], [4.031702, 4.026766, 7.638557], [2.509568, 3.781095, 9.736953], [7.879538, 10.056593, 7.650872], [5.007039, 2.785949, 9.772809], [3.63639, 6.666989, 7.588086], [2.110416, 6.478263, 9.726889], [6.156724, 5.735027, 7.66937], [4.62025, 5.47366, 9.730743], [1.906511, 2.286364, 7.676328], [0.362541, 2.125107, 9.735417], [5.80686, 8.353772, 7.617124], [4.250981, 8.131891, 9.749462]]}, "relaxed_by_dft_angstrom": {"symbols": ["Ru", "Ru", "Ru", "Ru", "Ru", "Ru", "Ru", "Ru", "Ru", "Co", "Ru", "Ru", "Ru", "Ru", "Ru", "Ru", "Ru", "Ru", "Ru", "Ru", "Ru", "Ru", "Ru", "Ru", "Ru", "Ru", "Ru", "Ru", "Ru", "Ru", "Ru", "Ru", "Ru", "Ru", "Ru", "Ru", "Ru", "Ru", "Ru", "Ru", "Ru", "Ru", "Ru", "Ru", "Ru", "Ru", "Ru", "Ru", "Ru", "Ru", "Ru", "Ru", "Ru", "Ru", "Ru", "Ru", "Ru", "Ru", "Ru", "Ru", "Ru", "Ru", "Ru", "Ru", "Ru", "Ru", "Ru", "Ru", "Ru", "Ru", "Ru", "Ru", "Ru", "Ru", "Ru", "Ru", "Ru", "Ru", "Ru", "Ru", "Ru", "Ru", "Ru", "Ru"], "cell": [[6.75925, 2.341473, 0.0], [1.35185, 7.024419, 0.0], [0.225308, 2.809767, 25.827049]], "positions": [[0.919373, 3.237881, 22.627163], [6.286994, 4.784841, 20.573379], [2.292822, 5.58745, 22.640817], [0.998271, 4.776683, 20.535984], [3.64119, 7.9134, 22.659394], [2.285057, 7.214156, 20.565882], [4.955928, 10.266254, 22.632836], [3.580368, 9.481002, 20.499475], [4.945781, 5.57159, 22.670403], [3.611023, 4.779912, 20.537984], [6.333756, 7.893263, 22.656112], [5.015208, 7.111679, 20.531831], [7.664783, 10.260271, 22.641143], [6.302217, 9.432226, 20.589833], [0.693812, 0.424323, 1.086778], [7.673196, 11.825679, 24.761998], [2.04514, 2.775713, 1.090485], [0.924091, 4.794783, 24.776243], [3.394455, 5.112202, 1.09337], [2.266055, 7.141172, 24.769175], [4.745874, 7.457914, 1.098698], [3.615981, 9.476094, 24.752359], [4.751023, 2.768849, 1.10921], [3.618662, 4.789431, 24.759161], [6.099052, 5.106417, 1.091987], [4.974963, 7.133683, 24.76553], [7.44257, 7.455196, 1.083428], [6.319931, 9.473566, 24.769957], [2.071355, 7.461395, 5.30064], [7.452918, 9.019575, 3.232149], [2.072146, 2.81582, 5.283047], [0.703505, 1.987791, 3.223794], [3.373553, 5.132666, 5.341824], [2.036793, 4.356968, 3.213619], [4.773078, 7.474769, 5.32165], [3.399832, 6.670041, 3.183251], [4.766447, 2.760856, 5.370562], [3.40379, 1.998842, 3.219485], [6.093539, 5.05721, 5.286731], [4.731778, 4.331457, 3.206747], [7.373321, 7.487576, 5.318614], [6.087082, 6.664543, 3.228367], [1.528199, 5.018187, 16.124917], [6.674566, 7.156325, 18.237916], [4.038568, 4.047105, 16.132944], [2.504887, 3.83283, 18.276641], [7.926563, 10.046314, 16.148518], [6.373408, 9.877553, 18.203763], [3.661543, 6.698932, 16.157113], [2.117948, 6.435308, 18.22442], [6.176105, 5.696356, 16.158136], [4.651938, 5.506004, 18.291639], [3.285972, 9.399481, 16.123734], [0.412069, 2.116488, 18.229529], [5.779327, 8.389595, 16.142977], [4.255811, 8.138575, 18.242358], [1.547321, 5.025513, 11.863123], [6.743341, 7.148532, 14.018192], [4.052388, 4.027596, 11.856337], [2.505993, 3.804622, 14.01509], [7.909813, 10.044086, 11.870855], [6.367079, 9.832271, 14.024797], [3.659784, 6.697943, 11.850609], [2.119769, 6.473223, 14.017708], [6.171105, 5.701715, 11.867429], [4.629955, 5.4797, 14.029503], [1.922221, 2.344609, 11.861909], [0.382034, 2.130994, 14.013306], [5.784574, 8.371206, 11.867043], [4.235059, 8.147514, 14.033015], [1.622984, 5.015564, 7.643158], [6.763212, 7.157859, 9.74993], [4.033523, 4.025795, 7.639954], [2.5099, 3.780705, 9.735288], [7.878986, 10.05633, 7.65009], [5.007899, 2.786135, 9.772329], [3.638257, 6.665224, 7.589949], [2.111143, 6.478561, 9.725959], [6.158633, 5.737957, 7.666689], [4.622899, 5.474079, 9.729036], [1.908795, 2.287989, 7.673879], [0.364142, 2.125654, 9.734132], [5.804649, 8.353461, 7.617833], [4.252064, 8.132248, 9.749187]]}}], "run_times": ["r²SCAN lattice constants in the DFT code (2 atoms): 54 s on 16 vCPUs (Intel Xeon).", "r²SCAN equation of state in the DFT code (2 atoms): 19 s on 16 vCPUs (AMD EPYC).", "vibrations with the learned potential PET-OMat (96 atoms): 56 s on 16 vCPUs (AMD EPYC).", "search for sites, and vibrations, with the learned potential PET-OMat, 4 runs (80 to 96 atoms): 71 to 296 s each on 16 vCPUs (AMD EPYC, Intel Xeon).", "r²SCAN relaxation, 4 runs (80 to 96 atoms): 39 to 280 s each on 16 vCPUs (AMD EPYC, Intel Xeon).", "r²SCAN relaxation, 10 runs (80 to 96 atoms): 717 to 1,836 s each on 60 vCPUs (AMD EPYC).", "search for the boundary's structure with the learned potential PET-OMat, 3 runs (80 to 88 atoms): 65 to 67 s each on 16 vCPUs (AMD EPYC)."]}